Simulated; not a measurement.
{"material": "Ba in Au at 550 K", "family": "solutes at the grain boundaries of liners, plugs and other chip metals", "design": {"metal": "Au", "solute": "Ba", "kelvin": 550}, "subject": "A solute's segregation to high-angle grain boundaries of a metal", "method": "The DFT code: r²SCAN with PAW at 420 eV and Gaussian smearing of 0.2 eV, extrapolated to none, with spin where the host is Co, and a starting spin on solutes that may keep one. One solute lies in a crystal of 96 to 128 atoms, or at one of three high-angle boundaries in a periodic bicrystal of 80 to 112. The learned potential PET-OMat (or PET-MAD, for Ti, and for O and F in Co, Mo and W) picks up to four sites at each, and DFT relaxes them. The boundaries' widths, the harmonic vibrations and the thermal expansion come from such a potential. White and Coghlan's isotherm combines the sites. Each energy is corrected, from DFT's stress, for the strain that the cell would release if the grain could swell or the boundary widen. The boundary's stiffness is the potential's.", "check_against_measurements": {"summary": "No usable free energy of one solute was found measured in any of these metals, so the checks are on others. On fourteen pairs in Cu, Ni, Al, Pt and Nb, the change between two solutes was 0.28 eV off, against 0.46 for predicting no change, and on ten in Fe it was 0.55 against 0.35, mostly since P and S were 1.1 and 0.7 eV too strong, with nearly every large change in the right direction. The measured values were about 0.6 of ours, so the error grows with the strength. Four pairs in hcp metals were checked, which is too few for a verdict. Ca and Y in Mg (−0.37 and −0.25 eV) were near the −0.32 and −0.27 that we derived from single boundaries' profiles (Mouhib 2024, whose own value from the peak is about −0.16, and Robson 2016). Co and Cr in Zr were too strong by 1.2 and 0.5 eV, against tracer diffusion's −0.07 and 0 (Corvalán Moya 2007), and the cause is unchecked. In an as-grown Ru film, which needn't be at equilibrium, one impurity that segregates in our calculation wasn't enriched at the boundaries (Wang and co-workers). Nothing checks the deepest site or the added volume, and the clean boundaries' energies, which the reports print, failed a check against hot metals, by threefold in W and Mo.", "properties": {"free energy of segregation to the boundaries": {"bar": "unchecked", "least_change_taken_as_resolved": "0.7 eV"}}, "failed": {"a clean boundary's energy": "an error in a change of 0.60 in the logarithm, against a bar of 0.30 and 0.50 for predicting no change"}}, "limits": "Three ordered boundaries stand for a polycrystal's. The sites fill independently, so solutes neither attract nor repel one another, beyond their own images 5 to 10 Å away. Whether the solute would dissolve or precipitate isn't tested. A site is set aside if the boundary rebuilds around it and stays so without the solute. In the small cell one grain can slide about 1 Å towards a solute. Such sites are kept, and their number is rough. A solute with no preference comes out near −0.05 eV, since the sites that are counted can make several monolayers. The boundaries in Ti, hcp Co and Au include twins or other boundaries of low energy, since some that are more general rebuild in the potential. r²SCAN in the DFT code gives hcp Co a fault of −75 mJ/m², against a measured 27 (Korner 1983), and magnetises Pd, which is held nonmagnetic here. The causes are unchecked. A solute with spin starts from one state in each cell, and no lower one is sought. In test cells of non-magnetic metals, of which only Cu's had a grain boundary, other starts lowered none by more than 0.13 eV, except Co in Au (0.7 eV). At the twist boundaries of Ti and hcp Co, the k-mesh lacks some of the cell's symmetry along its long axis, which the DFT code may warn of. The effect wasn't measured.", "values": [{"property": "volume that one dissolved atom adds", "value": 23.33, "unit": "Å³"}, {"property": "free energy of segregation to the boundaries", "value": -1.705, "unit": "eV"}, {"property": "segregation energy at the deepest site that was calculated", "value": -1.918, "unit": "eV"}], "free_energy_of_segregation_eV_by_kelvin": {"400": -1.739, "500": -1.715, "600": -1.696, "700": -1.68, "800": -1.665, "900": -1.651}, "report": "Au is fcc here, with a = 4.124 Å and a bulk modulus of 153 GPa.\nIn the grain, Ba (in place of one Au, 12 neighbours at 3.09 Å and the next at 4.07) changes the volume by +23.33 Å³, or +133% of one Au atom's. The learned potential PET-OMat relaxed that cell, and r²SCAN relaxed it further.\nThe energy to move one Ba from the grain to each site, without vibrations, so that a negative one attracts it. The learned potential PET-OMat picked and first relaxed these sites, and r²SCAN in the DFT code relaxed them further wherever its forces asked for that. A site's number names a place in that clean boundary, and is the same for every solute in this metal. Its count can take in other sites that are nearly alike.\n  Σ9(221) tilt, clean 0.28 J/m² at 0 K:\n    -1.92 eV, counted as 7.8 sites/nm² (in place of one Au, 1.0 Å from site 3, with like sites only 2.92 Å apart, 15 neighbours at 3.16–3.66 Å and the next at 4.11)\n    -1.83 eV, counted as 3.9 sites/nm² (in place of one Au, with the grains slid, 15 neighbours at 3.19–3.76 Å and the next at 3.98)\n    -1.54 eV, counted as 3.9 sites/nm² (in place of one Au, 1.1 Å from site 10, with like sites only 2.92 Å apart, 16 neighbours at 3.17–3.82 Å and the next at 4.59)\n  Σ11(113) tilt, clean 0.12 J/m² at 0 K:\n    -0.67 eV, counted as 7.1 sites/nm² (in place of one Au, 0.5 Å from site 1, with like sites only 2.75 Å apart, 11 neighbours at 2.92–3.31 Å and the next at 3.65)\n    -0.67 eV, counted as 7.1 sites/nm² (in place of one Au, 0.2 Å from site 3, with like sites only 2.92 Å apart, 12 neighbours at 3.03–3.24 Å and the next at 3.86)\n    -0.62 eV, counted as 7.1 sites/nm² (in place of one Au, 0.5 Å from site 1, with like sites only 2.75 Å apart, 11 neighbours at 2.92–3.29 Å and the next at 3.67)\n    Sites set aside, since the metal stayed rebuilt in the potential once the solute was gone: 1.\n  Σ5(100) twist, clean 0.32 J/m² at 0 K:\n    -1.67 eV, counted as 7.1 sites/nm² (in place of one Au, 0.7 Å from site 1, with like sites only 2.70 Å apart, 13 neighbours at 3.04–3.53 Å and the next at 3.88)\n    -1.66 eV, counted as 4.7 sites/nm² (in place of one Au, 0.3 Å from site 2, 12 neighbours at 3.10–3.39 Å and the next at 3.80)\n    -1.66 eV, counted as 18.8 sites/nm² (in place of one Au, 0.8 Å from site 4, with like sites only 2.85 Å apart, 17 neighbours at 3.15–3.86 Å and the next at 4.25)\n    Sites set aside, since the metal stayed rebuilt in the potential once the solute was gone: 5.\nTo the three boundaries together, at 550 K and a quarter of a monolayer, the free energy of segregation is -1.71 eV. It would be -1.77 without the vibrations and thermal expansion, which are the learned potential's, on the structures that it relaxed.\nThe isotherm gives every solute a lone atom's energy, even on neighbouring sites. If only every second one could fill where like sites are marked as close, and no site but those listed, the free energy would be -1.66 eV.", "cells": [{"cell": "clean grain", "dft_version": "0.2.0", "k_mesh": [6, 6, 6], "energy_eV": -1421658.4147126144, "stress_GPa": [[-0.0061, 0.0, 0.0], [0.0, -0.0061, 0.0], [0.0, 0.0, -0.0061]], "total_site_moment_bohr_magnetons": 0.0, "start_made_by": "the ideal lattice", "start_angstrom": {"symbols": ["Au", "Au", "Au", "Au", "Au", "Au", "Au", "Au", "Au", "Au", "Au", "Au", "Au", "Au", "Au", "Au", "Au", "Au", "Au", "Au", "Au", "Au", "Au", "Au", "Au", "Au", "Au", "Au", "Au", "Au", "Au", "Au", "Au", "Au", "Au", "Au", "Au", "Au", "Au", "Au", "Au", "Au", "Au", "Au", "Au", "Au", "Au", "Au", "Au", "Au", "Au", "Au", "Au", "Au", "Au", "Au", "Au", "Au", "Au", "Au", "Au", "Au", "Au", "Au", "Au", "Au", "Au", "Au", "Au", "Au", "Au", "Au", "Au", "Au", "Au", "Au", "Au", "Au", "Au", "Au", "Au", "Au", "Au", "Au", "Au", "Au", "Au", "Au", "Au", "Au", "Au", "Au", "Au", "Au", "Au", "Au", "Au", "Au", "Au", "Au", "Au", "Au", "Au", "Au", "Au", "Au", "Au", "Au"], "cell": [[12.3729, 0.0, 0.0], [0.0, 12.3729, 0.0], [0.0, 0.0, 12.3729]], "positions": [[0.0, 0.0, 0.0], [0.0, 2.06215, 2.06215], [2.06215, 0.0, 2.06215], [2.06215, 2.06215, 0.0], [0.0, 0.0, 4.1243], [0.0, 2.06215, 6.18645], [2.06215, 0.0, 6.18645], [2.06215, 2.06215, 4.1243], [0.0, 0.0, 8.2486], [0.0, 2.06215, 10.31075], [2.06215, 0.0, 10.31075], [2.06215, 2.06215, 8.2486], [0.0, 4.1243, 0.0], [0.0, 6.18645, 2.06215], [2.06215, 4.1243, 2.06215], [2.06215, 6.18645, 0.0], [0.0, 4.1243, 4.1243], [0.0, 6.18645, 6.18645], [2.06215, 4.1243, 6.18645], [2.06215, 6.18645, 4.1243], [0.0, 4.1243, 8.2486], [0.0, 6.18645, 10.31075], [2.06215, 4.1243, 10.31075], [2.06215, 6.18645, 8.2486], [0.0, 8.2486, 0.0], [0.0, 10.31075, 2.06215], [2.06215, 8.2486, 2.06215], [2.06215, 10.31075, 0.0], [0.0, 8.2486, 4.1243], [0.0, 10.31075, 6.18645], [2.06215, 8.2486, 6.18645], [2.06215, 10.31075, 4.1243], [0.0, 8.2486, 8.2486], [0.0, 10.31075, 10.31075], [2.06215, 8.2486, 10.31075], [2.06215, 10.31075, 8.2486], [4.1243, 0.0, 0.0], [4.1243, 2.06215, 2.06215], [6.18645, 0.0, 2.06215], [6.18645, 2.06215, 0.0], [4.1243, 0.0, 4.1243], [4.1243, 2.06215, 6.18645], [6.18645, 0.0, 6.18645], [6.18645, 2.06215, 4.1243], [4.1243, 0.0, 8.2486], [4.1243, 2.06215, 10.31075], [6.18645, 0.0, 10.31075], [6.18645, 2.06215, 8.2486], [4.1243, 4.1243, 0.0], [4.1243, 6.18645, 2.06215], [6.18645, 4.1243, 2.06215], [6.18645, 6.18645, 0.0], [4.1243, 4.1243, 4.1243], [4.1243, 6.18645, 6.18645], [6.18645, 4.1243, 6.18645], [6.18645, 6.18645, 4.1243], [4.1243, 4.1243, 8.2486], [4.1243, 6.18645, 10.31075], [6.18645, 4.1243, 10.31075], [6.18645, 6.18645, 8.2486], [4.1243, 8.2486, 0.0], [4.1243, 10.31075, 2.06215], [6.18645, 8.2486, 2.06215], [6.18645, 10.31075, 0.0], [4.1243, 8.2486, 4.1243], [4.1243, 10.31075, 6.18645], [6.18645, 8.2486, 6.18645], [6.18645, 10.31075, 4.1243], [4.1243, 8.2486, 8.2486], [4.1243, 10.31075, 10.31075], [6.18645, 8.2486, 10.31075], [6.18645, 10.31075, 8.2486], [8.2486, 0.0, 0.0], [8.2486, 2.06215, 2.06215], [10.31075, 0.0, 2.06215], [10.31075, 2.06215, 0.0], [8.2486, 0.0, 4.1243], [8.2486, 2.06215, 6.18645], [10.31075, 0.0, 6.18645], [10.31075, 2.06215, 4.1243], [8.2486, 0.0, 8.2486], [8.2486, 2.06215, 10.31075], [10.31075, 0.0, 10.31075], [10.31075, 2.06215, 8.2486], [8.2486, 4.1243, 0.0], [8.2486, 6.18645, 2.06215], [10.31075, 4.1243, 2.06215], [10.31075, 6.18645, 0.0], [8.2486, 4.1243, 4.1243], [8.2486, 6.18645, 6.18645], [10.31075, 4.1243, 6.18645], [10.31075, 6.18645, 4.1243], [8.2486, 4.1243, 8.2486], [8.2486, 6.18645, 10.31075], [10.31075, 4.1243, 10.31075], [10.31075, 6.18645, 8.2486], [8.2486, 8.2486, 0.0], [8.2486, 10.31075, 2.06215], [10.31075, 8.2486, 2.06215], [10.31075, 10.31075, 0.0], [8.2486, 8.2486, 4.1243], [8.2486, 10.31075, 6.18645], [10.31075, 8.2486, 6.18645], [10.31075, 10.31075, 4.1243], [8.2486, 8.2486, 8.2486], [8.2486, 10.31075, 10.31075], [10.31075, 8.2486, 10.31075], [10.31075, 10.31075, 8.2486]]}, "relaxed_by_dft_angstrom": {"symbols": ["Au", "Au", "Au", "Au", "Au", "Au", "Au", "Au", "Au", "Au", "Au", "Au", "Au", "Au", "Au", "Au", "Au", "Au", "Au", "Au", "Au", "Au", "Au", "Au", "Au", "Au", "Au", "Au", "Au", "Au", "Au", "Au", "Au", "Au", "Au", "Au", "Au", "Au", "Au", "Au", "Au", "Au", "Au", "Au", "Au", "Au", "Au", "Au", "Au", "Au", "Au", "Au", "Au", "Au", "Au", "Au", "Au", "Au", "Au", "Au", "Au", "Au", "Au", "Au", "Au", "Au", "Au", "Au", "Au", "Au", "Au", "Au", "Au", "Au", "Au", "Au", "Au", "Au", "Au", "Au", "Au", "Au", "Au", "Au", "Au", "Au", "Au", "Au", "Au", "Au", "Au", "Au", "Au", "Au", "Au", "Au", "Au", "Au", "Au", "Au", "Au", "Au", "Au", "Au", "Au", "Au", "Au", "Au"], "cell": [[12.3729, 0.0, 0.0], [0.0, 12.3729, 0.0], [0.0, 0.0, 12.3729]], "positions": [[0.0, 0.0, 0.0], [0.0, 2.06215, 2.06215], [2.06215, 0.0, 2.06215], [2.06215, 2.06215, 0.0], [0.0, 0.0, 4.1243], [0.0, 2.06215, 6.18645], [2.06215, 0.0, 6.18645], [2.06215, 2.06215, 4.1243], [0.0, 0.0, 8.2486], [0.0, 2.06215, 10.31075], [2.06215, 0.0, 10.31075], [2.06215, 2.06215, 8.2486], [0.0, 4.1243, 0.0], [0.0, 6.18645, 2.06215], [2.06215, 4.1243, 2.06215], [2.06215, 6.18645, 0.0], [0.0, 4.1243, 4.1243], [0.0, 6.18645, 6.18645], [2.06215, 4.1243, 6.18645], [2.06215, 6.18645, 4.1243], [0.0, 4.1243, 8.2486], [0.0, 6.18645, 10.31075], [2.06215, 4.1243, 10.31075], [2.06215, 6.18645, 8.2486], [0.0, 8.2486, 0.0], [0.0, 10.31075, 2.06215], [2.06215, 8.2486, 2.06215], [2.06215, 10.31075, 0.0], [0.0, 8.2486, 4.1243], [0.0, 10.31075, 6.18645], [2.06215, 8.2486, 6.18645], [2.06215, 10.31075, 4.1243], [0.0, 8.2486, 8.2486], [0.0, 10.31075, 10.31075], [2.06215, 8.2486, 10.31075], [2.06215, 10.31075, 8.2486], [4.1243, 0.0, 0.0], [4.1243, 2.06215, 2.06215], [6.18645, 0.0, 2.06215], [6.18645, 2.06215, 0.0], [4.1243, 0.0, 4.1243], [4.1243, 2.06215, 6.18645], [6.18645, 0.0, 6.18645], [6.18645, 2.06215, 4.1243], [4.1243, 0.0, 8.2486], [4.1243, 2.06215, 10.31075], [6.18645, 0.0, 10.31075], [6.18645, 2.06215, 8.2486], [4.1243, 4.1243, 0.0], [4.1243, 6.18645, 2.06215], [6.18645, 4.1243, 2.06215], [6.18645, 6.18645, 0.0], [4.1243, 4.1243, 4.1243], [4.1243, 6.18645, 6.18645], [6.18645, 4.1243, 6.18645], [6.18645, 6.18645, 4.1243], [4.1243, 4.1243, 8.2486], [4.1243, 6.18645, 10.31075], [6.18645, 4.1243, 10.31075], [6.18645, 6.18645, 8.2486], [4.1243, 8.2486, 0.0], [4.1243, 10.31075, 2.06215], [6.18645, 8.2486, 2.06215], [6.18645, 10.31075, 0.0], [4.1243, 8.2486, 4.1243], [4.1243, 10.31075, 6.18645], [6.18645, 8.2486, 6.18645], [6.18645, 10.31075, 4.1243], [4.1243, 8.2486, 8.2486], [4.1243, 10.31075, 10.31075], [6.18645, 8.2486, 10.31075], [6.18645, 10.31075, 8.2486], [8.2486, 0.0, 0.0], [8.2486, 2.06215, 2.06215], [10.31075, 0.0, 2.06215], [10.31075, 2.06215, 0.0], [8.2486, 0.0, 4.1243], [8.2486, 2.06215, 6.18645], [10.31075, 0.0, 6.18645], [10.31075, 2.06215, 4.1243], [8.2486, 0.0, 8.2486], [8.2486, 2.06215, 10.31075], [10.31075, 0.0, 10.31075], [10.31075, 2.06215, 8.2486], [8.2486, 4.1243, 0.0], [8.2486, 6.18645, 2.06215], [10.31075, 4.1243, 2.06215], [10.31075, 6.18645, 0.0], [8.2486, 4.1243, 4.1243], [8.2486, 6.18645, 6.18645], [10.31075, 4.1243, 6.18645], [10.31075, 6.18645, 4.1243], [8.2486, 4.1243, 8.2486], [8.2486, 6.18645, 10.31075], [10.31075, 4.1243, 10.31075], [10.31075, 6.18645, 8.2486], [8.2486, 8.2486, 0.0], [8.2486, 10.31075, 2.06215], [10.31075, 8.2486, 2.06215], [10.31075, 10.31075, 0.0], [8.2486, 8.2486, 4.1243], [8.2486, 10.31075, 6.18645], [10.31075, 8.2486, 6.18645], [10.31075, 10.31075, 4.1243], [8.2486, 8.2486, 8.2486], [8.2486, 10.31075, 10.31075], [10.31075, 8.2486, 10.31075], [10.31075, 10.31075, 8.2486]]}}, {"cell": "grain with one Ba", "site": "in place of one Au, 12 neighbours at 3.09 Å and the next at 4.07", "energy_from_the_grain_eV": 0.0, "k_mesh": [6, 6, 6], "energy_eV": -1414459.5292959183, "stress_GPa": [[-1.8881, -0.0, -0.0], [-0.0, -1.8881, -0.0], [-0.0, -0.0, -1.8881]], "total_site_moment_bohr_magnetons": 0.0, "start_made_by": "relaxation in the learned potential PET-OMat", "start_angstrom": {"symbols": ["Ba", "Au", "Au", "Au", "Au", "Au", "Au", "Au", "Au", "Au", "Au", "Au", "Au", "Au", "Au", "Au", "Au", "Au", "Au", "Au", "Au", "Au", "Au", "Au", "Au", "Au", "Au", "Au", "Au", "Au", "Au", "Au", "Au", "Au", "Au", "Au", "Au", "Au", "Au", "Au", "Au", "Au", "Au", "Au", "Au", "Au", "Au", "Au", "Au", "Au", "Au", "Au", "Au", "Au", "Au", "Au", "Au", "Au", "Au", "Au", "Au", "Au", "Au", "Au", "Au", "Au", "Au", "Au", "Au", "Au", "Au", "Au", "Au", "Au", "Au", "Au", "Au", "Au", "Au", "Au", "Au", "Au", "Au", "Au", "Au", "Au", "Au", "Au", "Au", "Au", "Au", "Au", "Au", "Au", "Au", "Au", "Au", "Au", "Au", "Au", "Au", "Au", "Au", "Au", "Au", "Au", "Au", "Au"], "cell": [[12.3729, 0.0, 0.0], [0.0, 12.3729, 0.0], [0.0, 0.0, 12.3729]], "positions": [[0.001141, 0.002503, 0.005775], [0.001141, 2.19875, 2.202022], [2.197388, 0.002503, 2.202022], [2.197388, 2.19875, 0.005775], [0.001141, 0.002503, 4.067387], [0.001141, 2.044326, 6.192225], [2.042965, 0.002503, 6.192225], [2.081868, 2.08323, 4.164779], [0.001141, 0.002503, 8.317063], [0.001141, 2.19875, 10.182428], [2.197388, 0.002503, 10.182428], [2.081868, 2.08323, 8.219671], [0.001141, 4.064115, 0.005775], [0.001141, 6.188953, 2.047598], [2.081868, 4.161507, 2.086502], [2.042965, 6.188953, 0.005775], [0.001141, 4.195184, 4.198456], [0.001141, 6.188953, 6.192225], [2.078856, 4.131617, 6.192225], [2.078856, 6.188953, 4.134889], [0.001141, 4.195184, 8.185994], [0.001141, 6.188953, 10.336852], [2.081868, 4.161507, 10.297948], [2.078856, 6.188953, 8.249561], [0.001141, 8.313791, 0.005775], [0.001141, 10.179157, 2.202022], [2.081868, 8.216399, 2.086502], [2.197388, 10.179157, 0.005775], [0.001141, 8.182722, 4.198456], [0.001141, 10.33358, 6.192225], [2.078856, 8.246289, 6.192225], [2.081868, 10.294677, 4.164779], [0.001141, 8.182722, 8.185994], [0.001141, 10.179157, 10.182428], [2.081868, 8.216399, 10.297948], [2.081868, 10.294677, 8.219671], [4.062754, 0.002503, 0.005775], [4.160146, 2.08323, 2.086502], [6.187591, 0.002503, 2.047598], [6.187591, 2.044326, 0.005775], [4.193823, 0.002503, 4.198456], [4.130255, 2.080218, 6.192225], [6.187591, 0.002503, 6.192225], [6.187591, 2.080218, 4.134889], [4.193823, 0.002503, 8.185994], [4.160146, 2.08323, 10.297948], [6.187591, 0.002503, 10.336852], [6.187591, 2.080218, 8.249561], [4.193823, 4.195184, 0.005775], [4.130255, 6.188953, 2.08349], [6.187591, 4.131617, 2.08349], [6.187591, 6.188953, 0.005775], [4.132591, 4.133953, 4.137224], [4.132668, 6.188953, 6.192225], [6.187591, 4.13403, 6.192225], [6.187591, 6.188953, 4.137302], [4.132591, 4.133953, 8.247226], [4.130255, 6.188953, 10.30096], [6.187591, 4.131617, 10.30096], [6.187591, 6.188953, 8.247148], [4.193823, 8.182722, 0.005775], [4.160146, 10.294677, 2.086502], [6.187591, 8.246289, 2.08349], [6.187591, 10.33358, 0.005775], [4.132591, 8.243954, 4.137224], [4.130255, 10.297689, 6.192225], [6.187591, 8.243876, 6.192225], [6.187591, 10.297689, 4.134889], [4.132591, 8.243954, 8.247226], [4.160146, 10.294677, 10.297948], [6.187591, 8.246289, 10.30096], [6.187591, 10.297689, 8.249561], [8.312429, 0.002503, 0.005775], [8.215037, 2.08323, 2.086502], [10.177795, 0.002503, 2.202022], [10.177795, 2.19875, 0.005775], [8.18136, 0.002503, 4.198456], [8.244928, 2.080218, 6.192225], [10.332218, 0.002503, 6.192225], [10.293315, 2.08323, 4.164779], [8.18136, 0.002503, 8.185994], [8.215037, 2.08323, 10.297948], [10.177795, 0.002503, 10.182428], [10.293315, 2.08323, 8.219671], [8.18136, 4.195184, 0.005775], [8.244928, 6.188953, 2.08349], [10.293315, 4.161507, 2.086502], [10.332218, 6.188953, 0.005775], [8.242592, 4.133953, 4.137224], [8.242514, 6.188953, 6.192225], [10.296327, 4.131617, 6.192225], [10.296327, 6.188953, 4.134889], [8.242592, 4.133953, 8.247226], [8.244928, 6.188953, 10.30096], [10.293315, 4.161507, 10.297948], [10.296327, 6.188953, 8.249561], [8.18136, 8.182722, 0.005775], [8.215037, 10.294677, 2.086502], [10.293315, 8.216399, 2.086502], [10.177795, 10.179157, 0.005775], [8.242592, 8.243954, 4.137224], [8.244928, 10.297689, 6.192225], [10.296327, 8.246289, 6.192225], [10.293315, 10.294677, 4.164779], [8.242592, 8.243954, 8.247226], [8.215037, 10.294677, 10.297948], [10.293315, 8.216399, 10.297948], [10.293315, 10.294677, 8.219671]]}, "relaxed_by_dft_angstrom": {"symbols": ["Ba", "Au", "Au", "Au", "Au", "Au", "Au", "Au", "Au", "Au", "Au", "Au", "Au", "Au", "Au", "Au", "Au", "Au", "Au", "Au", "Au", "Au", "Au", "Au", "Au", "Au", "Au", "Au", "Au", "Au", "Au", "Au", "Au", "Au", "Au", "Au", "Au", "Au", "Au", "Au", "Au", "Au", "Au", "Au", "Au", "Au", "Au", "Au", "Au", "Au", "Au", "Au", "Au", "Au", "Au", "Au", "Au", "Au", "Au", "Au", "Au", "Au", "Au", "Au", "Au", "Au", "Au", "Au", "Au", "Au", "Au", "Au", "Au", "Au", "Au", "Au", "Au", "Au", "Au", "Au", "Au", "Au", "Au", "Au", "Au", "Au", "Au", "Au", "Au", "Au", "Au", "Au", "Au", "Au", "Au", "Au", "Au", "Au", "Au", "Au", "Au", "Au", "Au", "Au", "Au", "Au", "Au", "Au"], "cell": [[12.3729, 0.0, 0.0], [0.0, 12.3729, 0.0], [0.0, 0.0, 12.3729]], "positions": [[0.001141, 0.002503, 0.005775], [0.001141, 2.186708, 2.18998], [2.185346, 0.002503, 2.18998], [2.185346, 2.186708, 0.005775], [0.001141, 0.002503, 4.074378], [0.001141, 2.045633, 6.192225], [2.044271, 0.002503, 6.192225], [2.079488, 2.08085, 4.161291], [0.001141, 0.002503, 8.310072], [0.001141, 2.186708, 10.19447], [2.185346, 0.002503, 10.19447], [2.079488, 2.08085, 8.223159], [0.001141, 4.071106, 0.005775], [0.001141, 6.188953, 2.048905], [2.079488, 4.158019, 2.084121], [2.044271, 6.188953, 0.005775], [0.001141, 4.188933, 4.192205], [0.001141, 6.188953, 6.192225], [2.078227, 4.131204, 6.192225], [2.078227, 6.188953, 4.134476], [0.001141, 4.188933, 8.192245], [0.001141, 6.188953, 10.335545], [2.079488, 4.158019, 10.300329], [2.078227, 6.188953, 8.249974], [0.001141, 8.3068, 0.005775], [0.001141, 10.191198, 2.18998], [2.079488, 8.219888, 2.084121], [2.185346, 10.191198, 0.005775], [0.001141, 8.188973, 4.192205], [0.001141, 10.332273, 6.192225], [2.078227, 8.246702, 6.192225], [2.079488, 10.297057, 4.161291], [0.001141, 8.188973, 8.192245], [0.001141, 10.191198, 10.19447], [2.079488, 8.219888, 10.300329], [2.079488, 10.297057, 8.223159], [4.069745, 0.002503, 0.005775], [4.156657, 2.08085, 2.084121], [6.187591, 0.002503, 2.048905], [6.187591, 2.045633, 0.005775], [4.187571, 0.002503, 4.192205], [4.129842, 2.079589, 6.192225], [6.187591, 0.002503, 6.192225], [6.187591, 2.079589, 4.134476], [4.187571, 0.002503, 8.192245], [4.156657, 2.08085, 10.300329], [6.187591, 0.002503, 10.335545], [6.187591, 2.079589, 8.249974], [4.187571, 4.188933, 0.005775], [4.129842, 6.188953, 2.082861], [6.187591, 4.131204, 2.082861], [6.187591, 6.188953, 0.005775], [4.130584, 4.131945, 4.135217], [4.133673, 6.188953, 6.192225], [6.187591, 4.135035, 6.192225], [6.187591, 6.188953, 4.138307], [4.130584, 4.131945, 8.249233], [4.129842, 6.188953, 10.301589], [6.187591, 4.131204, 10.301589], [6.187591, 6.188953, 8.246143], [4.187571, 8.188973, 0.005775], [4.156657, 10.297057, 2.084121], [6.187591, 8.246702, 2.082861], [6.187591, 10.332273, 0.005775], [4.130584, 8.245961, 4.135217], [4.129842, 10.298317, 6.192225], [6.187591, 8.242872, 6.192225], [6.187591, 10.298317, 4.134476], [4.130584, 8.245961, 8.249233], [4.156657, 10.297057, 10.300329], [6.187591, 8.246702, 10.301589], [6.187591, 10.298317, 8.249974], [8.305438, 0.002503, 0.005775], [8.218526, 2.08085, 2.084121], [10.189837, 0.002503, 2.18998], [10.189837, 2.186708, 0.005775], [8.187612, 0.002503, 4.192205], [8.245341, 2.079589, 6.192225], [10.330911, 0.002503, 6.192225], [10.295695, 2.08085, 4.161291], [8.187612, 0.002503, 8.192245], [8.218526, 2.08085, 10.300329], [10.189837, 0.002503, 10.19447], [10.295695, 2.08085, 8.223159], [8.187612, 4.188933, 0.005775], [8.245341, 6.188953, 2.082861], [10.295695, 4.158019, 2.084121], [10.330911, 6.188953, 0.005775], [8.244599, 4.131945, 4.135217], [8.24151, 6.188953, 6.192225], [10.296955, 4.131204, 6.192225], [10.296955, 6.188953, 4.134476], [8.244599, 4.131945, 8.249233], [8.245341, 6.188953, 10.301589], [10.295695, 4.158019, 10.300329], [10.296955, 6.188953, 8.249974], [8.187612, 8.188973, 0.005775], [8.218526, 10.297057, 2.084121], [10.295695, 8.219888, 2.084121], [10.189837, 10.191198, 0.005775], [8.244599, 8.245961, 4.135217], [8.245341, 10.298317, 6.192225], [10.296955, 8.246702, 6.192225], [10.295695, 10.297057, 4.161291], [8.244599, 8.245961, 8.249233], [8.218526, 10.297057, 10.300329], [10.295695, 8.219888, 10.300329], [10.295695, 10.297057, 8.223159]]}}, {"cell": "clean Σ9(221) tilt boundary", "k_mesh": [4, 4, 2], "energy_eV": -1263693.6479817806, "stress_GPa": [[1.8215, -0.0, -0.0], [-0.0, 0.8446, -0.0224], [-0.0, -0.0224, 0.1522]], "total_site_moment_bohr_magnetons": 0.0, "start_made_by": "relaxation in the learned potential PET-OMat", "start_angstrom": {"symbols": ["Au", "Au", "Au", "Au", "Au", "Au", "Au", "Au", "Au", "Au", "Au", "Au", "Au", "Au", "Au", "Au", "Au", "Au", "Au", "Au", "Au", "Au", "Au", "Au", "Au", "Au", "Au", "Au", "Au", "Au", "Au", "Au", "Au", "Au", "Au", "Au", "Au", "Au", "Au", "Au", "Au", "Au", "Au", "Au", "Au", "Au", "Au", "Au", "Au", "Au", "Au", "Au", "Au", "Au", "Au", "Au", "Au", "Au", "Au", "Au", "Au", "Au", "Au", "Au", "Au", "Au", "Au", "Au", "Au", "Au", "Au", "Au", "Au", "Au", "Au", "Au", "Au", "Au", "Au", "Au", "Au", "Au", "Au", "Au", "Au", "Au", "Au", "Au", "Au", "Au", "Au", "Au", "Au", "Au", "Au", "Au"], "cell": [[8.748961, -0.0, -0.0], [-0.0, 8.748961, -0.0], [-0.0, 0.874896, 22.723757]], "positions": [[0.733412, 8.960013, 17.651786], [2.191572, 2.654693, 18.190773], [0.733412, 5.008933, 18.8799], [2.191572, 7.443583, 19.701152], [0.733412, 1.157521, 20.371398], [2.191572, 3.588873, 20.951993], [0.733412, 5.997183, 21.730097], [2.191572, 8.419217, 22.417087], [0.733412, 1.274692, 0.333305], [2.191572, 3.696726, 1.020296], [0.733412, 6.105035, 1.798399], [2.191572, 8.536388, 2.378995], [0.733412, 2.250326, 3.049241], [2.191572, 4.684976, 3.870492], [0.733412, 7.039216, 4.559619], [2.191572, 0.733896, 5.098607], [2.191572, 6.579051, 16.989356], [0.733412, 2.227644, 15.759791], [2.191572, 4.598527, 15.063931], [0.733412, 7.06246, 14.569688], [2.191572, 0.665099, 13.858661], [0.733412, 3.07793, 13.030464], [2.191572, 5.591557, 12.386317], [0.733412, 8.031318, 11.790418], [2.191572, 1.662591, 10.959975], [0.733412, 4.102352, 10.364076], [2.191572, 6.615979, 9.719929], [0.733412, 9.02881, 8.891731], [2.191572, 2.631449, 8.180705], [0.733412, 5.095382, 7.686462], [2.191572, 7.466265, 6.990602], [0.733412, 3.114858, 5.761037], [3.649732, 8.960013, 17.651786], [5.107893, 2.654693, 18.190773], [3.649732, 5.008933, 18.8799], [5.107893, 7.443583, 19.701152], [3.649732, 1.157521, 20.371398], [5.107893, 3.588873, 20.951993], [3.649732, 5.997183, 21.730097], [5.107893, 8.419217, 22.417087], [3.649732, 1.274692, 0.333305], [5.107893, 3.696726, 1.020296], [3.649732, 6.105035, 1.798399], [5.107893, 8.536388, 2.378995], [3.649732, 2.250326, 3.049241], [5.107893, 4.684976, 3.870492], [3.649732, 7.039216, 4.559619], [5.107893, 0.733896, 5.098607], [5.107893, 6.579051, 16.989356], [3.649732, 2.227644, 15.759791], [5.107893, 4.598527, 15.063931], [3.649732, 7.06246, 14.569688], [5.107893, 0.665099, 13.858661], [3.649732, 3.07793, 13.030464], [5.107893, 5.591557, 12.386317], [3.649732, 8.031318, 11.790418], [5.107893, 1.662591, 10.959975], [3.649732, 4.102352, 10.364076], [5.107893, 6.615979, 9.719929], [3.649732, 9.02881, 8.891731], [5.107893, 2.631449, 8.180705], [3.649732, 5.095382, 7.686462], [5.107893, 7.466265, 6.990602], [3.649732, 3.114858, 5.761037], [6.566053, 8.960013, 17.651786], [8.024213, 2.654693, 18.190773], [6.566053, 5.008933, 18.8799], [8.024213, 7.443583, 19.701152], [6.566053, 1.157521, 20.371398], [8.024213, 3.588873, 20.951993], [6.566053, 5.997183, 21.730097], [8.024213, 8.419217, 22.417087], [6.566053, 1.274692, 0.333305], [8.024213, 3.696726, 1.020296], [6.566053, 6.105035, 1.798399], [8.024213, 8.536388, 2.378995], [6.566053, 2.250326, 3.049241], [8.024213, 4.684976, 3.870492], [6.566053, 7.039216, 4.559619], [8.024213, 0.733896, 5.098607], [8.024213, 6.579051, 16.989356], [6.566053, 2.227644, 15.759791], [8.024213, 4.598527, 15.063931], [6.566053, 7.06246, 14.569688], [8.024213, 0.665099, 13.858661], [6.566053, 3.07793, 13.030464], [8.024213, 5.591557, 12.386317], [6.566053, 8.031318, 11.790418], [8.024213, 1.662591, 10.959975], [6.566053, 4.102352, 10.364076], [8.024213, 6.615979, 9.719929], [6.566053, 9.02881, 8.891731], [8.024213, 2.631449, 8.180705], [6.566053, 5.095382, 7.686462], [8.024213, 7.466265, 6.990602], [6.566053, 3.114858, 5.761037]]}, "relaxed_by_dft_angstrom": {"symbols": ["Au", "Au", "Au", "Au", "Au", "Au", "Au", "Au", "Au", "Au", "Au", "Au", "Au", "Au", "Au", "Au", "Au", "Au", "Au", "Au", "Au", "Au", "Au", "Au", "Au", "Au", "Au", "Au", "Au", "Au", "Au", "Au", "Au", "Au", "Au", "Au", "Au", "Au", "Au", "Au", "Au", "Au", "Au", "Au", "Au", "Au", "Au", "Au", "Au", "Au", "Au", "Au", "Au", "Au", "Au", "Au", "Au", "Au", "Au", "Au", "Au", "Au", "Au", "Au", "Au", "Au", "Au", "Au", "Au", "Au", "Au", "Au", "Au", "Au", "Au", "Au", "Au", "Au", "Au", "Au", "Au", "Au", "Au", "Au", "Au", "Au", "Au", "Au", "Au", "Au", "Au", "Au", "Au", "Au", "Au", "Au"], "cell": [[8.748961, 0.0, 0.0], [0.0, 8.748961, 0.0], [0.0, 0.874896, 22.723757]], "positions": [[0.733412, 8.955521, 17.629233], [2.191572, 2.656861, 18.177018], [0.733412, 5.007063, 18.882518], [2.191572, 7.455437, 19.694462], [0.733412, 1.166417, 20.348328], [2.191572, 3.591299, 20.96301], [0.733412, 6.002419, 21.722182], [2.191572, 8.431066, 22.413244], [0.733412, 1.262843, 0.337149], [2.191572, 3.69149, 1.02821], [0.733412, 6.10261, 1.787383], [2.191572, 8.527492, 2.402065], [0.733412, 2.238472, 3.055931], [2.191572, 4.686846, 3.867875], [0.733412, 7.037048, 4.573375], [2.191572, 0.738388, 5.12116], [2.191572, 6.568374, 16.993431], [0.733412, 2.22723, 15.748321], [2.191572, 4.59751, 15.075037], [0.733412, 7.068918, 14.577137], [2.191572, 0.666951, 13.856788], [0.733412, 3.088457, 13.025806], [2.191572, 5.590352, 12.39871], [0.733412, 8.030089, 11.785881], [2.191572, 1.66382, 10.964511], [0.733412, 4.103557, 10.351683], [2.191572, 6.605452, 9.724587], [0.733412, 9.026958, 8.893605], [2.191572, 2.624991, 8.173255], [0.733412, 5.096399, 7.675355], [2.191572, 7.466679, 7.002071], [0.733412, 3.125535, 5.756962], [3.649732, 8.955521, 17.629233], [5.107893, 2.656861, 18.177018], [3.649732, 5.007063, 18.882518], [5.107893, 7.455437, 19.694462], [3.649732, 1.166417, 20.348328], [5.107893, 3.591299, 20.96301], [3.649732, 6.002419, 21.722182], [5.107893, 8.431066, 22.413244], [3.649732, 1.262843, 0.337149], [5.107893, 3.69149, 1.02821], [3.649732, 6.10261, 1.787383], [5.107893, 8.527492, 2.402065], [3.649732, 2.238472, 3.055931], [5.107893, 4.686846, 3.867875], [3.649732, 7.037048, 4.573375], [5.107893, 0.738388, 5.12116], [5.107893, 6.568374, 16.993431], [3.649732, 2.22723, 15.748321], [5.107893, 4.59751, 15.075037], [3.649732, 7.068918, 14.577137], [5.107893, 0.666951, 13.856788], [3.649732, 3.088457, 13.025806], [5.107893, 5.590352, 12.39871], [3.649732, 8.030089, 11.785881], [5.107893, 1.66382, 10.964511], [3.649732, 4.103557, 10.351683], [5.107893, 6.605452, 9.724587], [3.649732, 9.026958, 8.893605], [5.107893, 2.624991, 8.173255], [3.649732, 5.096399, 7.675355], [5.107893, 7.466679, 7.002071], [3.649732, 3.125535, 5.756962], [6.566053, 8.955521, 17.629233], [8.024213, 2.656861, 18.177018], [6.566053, 5.007063, 18.882518], [8.024213, 7.455437, 19.694462], [6.566053, 1.166417, 20.348328], [8.024213, 3.591299, 20.96301], [6.566053, 6.002419, 21.722182], [8.024213, 8.431066, 22.413244], [6.566053, 1.262843, 0.337149], [8.024213, 3.69149, 1.02821], [6.566053, 6.10261, 1.787383], [8.024213, 8.527492, 2.402065], [6.566053, 2.238472, 3.055931], [8.024213, 4.686846, 3.867875], [6.566053, 7.037048, 4.573375], [8.024213, 0.738388, 5.12116], [8.024213, 6.568374, 16.993431], [6.566053, 2.22723, 15.748321], [8.024213, 4.59751, 15.075037], [6.566053, 7.068918, 14.577137], [8.024213, 0.666951, 13.856788], [6.566053, 3.088457, 13.025806], [8.024213, 5.590352, 12.39871], [6.566053, 8.030089, 11.785881], [8.024213, 1.66382, 10.964511], [6.566053, 4.103557, 10.351683], [8.024213, 6.605452, 9.724587], [6.566053, 9.026958, 8.893605], [8.024213, 2.624991, 8.173255], [6.566053, 5.096399, 7.675355], [8.024213, 7.466679, 7.002071], [6.566053, 3.125535, 5.756962]]}}, {"cell": "Σ9(221) tilt boundary with one Ba", "site": "in place of one Au, 1.0 Å from site 3, with like sites only 2.92 Å apart, 15 neighbours at 3.16–3.66 Å and the next at 4.11", "energy_from_the_grain_eV": -1.918, "k_mesh": [4, 4, 2], "energy_eV": -1256496.6427366922, "stress_GPa": [[-0.0416, -0.0, -0.0], [-0.0, -0.9626, 0.0008], [-0.0, 0.0008, -1.9763]], "total_site_moment_bohr_magnetons": 0.0, "start_made_by": "relaxation in the learned potential PET-OMat", "start_angstrom": {"symbols": ["Au", "Au", "Au", "Au", "Au", "Au", "Au", "Au", "Au", "Au", "Au", "Au", "Au", "Au", "Au", "Au", "Au", "Au", "Au", "Au", "Au", "Au", "Au", "Au", "Au", "Au", "Au", "Au", "Au", "Au", "Au", "Au", "Au", "Au", "Au", "Au", "Au", "Au", "Au", "Au", "Au", "Au", "Au", "Au", "Au", "Au", "Au", "Au", "Au", "Au", "Au", "Au", "Au", "Au", "Au", "Au", "Au", "Au", "Au", "Au", "Au", "Au", "Au", "Au", "Au", "Au", "Au", "Au", "Au", "Au", "Au", "Au", "Au", "Au", "Au", "Au", "Au", "Au", "Au", "Au", "Au", "Au", "Ba", "Au", "Au", "Au", "Au", "Au", "Au", "Au", "Au", "Au", "Au", "Au", "Au", "Au"], "cell": [[8.748961, 0.0, 0.0], [0.0, 8.748961, 0.0], [0.0, 0.874896, 22.723757]], "positions": [[0.837353, 9.022275, 17.934324], [2.183932, 2.825811, 18.039733], [0.717049, 5.036016, 19.031335], [2.213415, 7.412993, 19.763271], [0.741818, 1.142469, 20.54205], [2.225661, 3.536955, 20.95334], [0.735175, 5.97883, 21.794882], [2.214715, 8.375186, 22.475245], [0.738151, 1.239853, 0.433169], [2.199138, 3.64117, 1.043189], [0.741379, 6.059895, 1.826575], [2.19905, 8.488657, 2.437309], [0.739494, 2.208616, 3.093468], [2.194092, 4.65262, 3.884998], [0.737306, 7.009883, 4.570968], [2.193554, 0.711374, 5.136374], [1.970363, 6.564728, 17.016711], [0.763088, 1.96292, 15.719863], [2.27927, 4.57594, 15.091413], [1.072636, 7.005678, 14.29447], [2.191463, 0.792664, 13.597671], [0.703133, 3.217443, 13.113452], [2.226543, 5.524601, 12.310186], [0.735891, 8.004101, 11.637903], [2.193165, 1.655331, 10.876995], [0.709282, 4.084036, 10.347652], [2.204399, 6.563819, 9.666015], [0.726662, 8.991289, 8.838477], [2.190971, 2.592382, 8.148443], [0.737693, 5.054521, 7.659175], [2.185723, 7.42031, 6.974822], [0.733595, 3.095438, 5.760002], [3.650677, 8.97557, 17.685821], [5.117423, 2.825811, 18.039733], [3.650677, 5.08119, 18.804085], [5.087939, 7.412993, 19.763271], [3.650677, 1.143218, 20.331781], [5.075693, 3.536955, 20.95334], [3.650677, 5.926377, 21.737683], [5.086639, 8.375186, 22.475245], [3.650677, 1.204642, 0.341674], [5.102216, 3.64117, 1.043189], [3.650677, 6.042488, 1.810006], [5.102304, 8.488657, 2.437309], [3.650677, 2.197758, 3.052955], [5.107262, 4.65262, 3.884998], [3.650677, 7.006401, 4.567174], [5.1078, 0.711374, 5.136374], [5.330991, 6.564728, 17.016711], [3.650677, 2.134692, 15.682605], [5.022084, 4.57594, 15.091413], [3.650677, 7.713063, 15.139582], [5.109891, 0.792664, 13.597671], [3.650677, 3.145028, 12.96038], [5.074811, 5.524601, 12.310186], [3.650677, 7.958669, 11.740808], [5.10819, 1.655331, 10.876995], [3.650677, 4.065209, 10.261702], [5.096955, 6.563819, 9.666015], [3.650677, 8.993139, 8.81712], [5.110383, 2.592382, 8.148443], [3.650677, 5.065453, 7.609048], [5.115631, 7.42031, 6.974822], [3.650677, 3.082288, 5.739321], [6.464001, 9.022275, 17.934324], [8.025158, 2.593318, 18.360943], [6.584305, 5.036016, 19.031335], [8.025158, 7.41802, 19.720535], [6.559536, 1.142469, 20.54205], [8.025158, 3.577804, 21.081258], [6.566179, 5.97883, 21.794882], [8.025158, 8.386039, 22.520461], [6.563204, 1.239853, 0.433169], [8.025158, 3.667846, 1.09667], [6.559976, 6.059895, 1.826575], [8.025158, 8.49384, 2.477528], [6.561861, 2.208616, 3.093468], [8.025158, 4.660559, 3.899335], [6.564048, 7.009883, 4.570968], [8.025158, 0.715696, 5.167193], [8.025158, 8.111431, 15.970928], [6.538266, 1.96292, 15.719863], [8.025158, 4.844645, 16.039023], [6.228719, 7.005678, 14.29447], [8.025158, 0.746334, 13.57864], [6.598221, 3.217443, 13.113452], [8.025158, 5.61368, 12.507154], [6.565463, 8.004101, 11.637903], [8.025158, 1.689905, 10.925153], [6.592072, 4.084036, 10.347652], [8.025158, 6.534612, 9.685755], [6.574693, 8.991289, 8.838477], [8.025158, 2.591284, 8.167307], [6.563661, 5.054521, 7.659175], [8.025158, 7.405872, 6.981028], [6.567759, 3.095438, 5.760002]]}, "relaxed_by_dft_angstrom": {"symbols": ["Au", "Au", "Au", "Au", "Au", "Au", "Au", "Au", "Au", "Au", "Au", "Au", "Au", "Au", "Au", "Au", "Au", "Au", "Au", "Au", "Au", "Au", "Au", "Au", "Au", "Au", "Au", "Au", "Au", "Au", "Au", "Au", "Au", "Au", "Au", "Au", "Au", "Au", "Au", "Au", "Au", "Au", "Au", "Au", "Au", "Au", "Au", "Au", "Au", "Au", "Au", "Au", "Au", "Au", "Au", "Au", "Au", "Au", "Au", "Au", "Au", "Au", "Au", "Au", "Au", "Au", "Au", "Au", "Au", "Au", "Au", "Au", "Au", "Au", "Au", "Au", "Au", "Au", "Au", "Au", "Au", "Au", "Ba", "Au", "Au", "Au", "Au", "Au", "Au", "Au", "Au", "Au", "Au", "Au", "Au", "Au"], "cell": [[8.748961, 0.0, 0.0], [0.0, 8.748961, 0.0], [0.0, 0.874896, 22.723757]], "positions": [[0.850254, 9.003335, 17.920301], [2.187933, 2.812327, 18.081843], [0.715194, 5.030933, 19.022825], [2.210324, 7.413368, 19.767831], [0.745646, 1.136794, 20.528667], [2.219867, 3.543803, 20.980254], [0.732248, 5.975398, 21.793494], [2.209668, 8.378577, 22.479024], [0.73946, 1.242249, 0.419129], [2.194764, 3.651344, 1.05331], [0.73808, 6.064241, 1.830323], [2.195918, 8.49071, 2.435482], [0.737583, 2.209725, 3.09008], [2.192613, 4.652114, 3.892212], [0.735595, 7.009648, 4.568755], [2.191957, 0.705971, 5.13835], [2.010166, 6.533811, 17.021498], [0.762757, 1.998901, 15.738941], [2.273302, 4.583158, 15.059774], [1.079989, 7.004098, 14.281458], [2.191249, 0.798413, 13.622135], [0.701654, 3.208569, 13.107719], [2.225472, 5.525699, 12.290057], [0.735355, 8.015015, 11.641056], [2.192596, 1.650633, 10.876601], [0.708526, 4.081153, 10.343071], [2.205318, 6.56631, 9.664412], [0.728798, 8.990875, 8.838608], [2.189231, 2.586914, 8.139283], [0.737055, 5.053447, 7.661907], [2.185187, 7.416716, 6.975247], [0.731556, 3.091534, 5.757864], [3.650677, 8.98865, 17.702281], [5.113422, 2.812327, 18.081843], [3.650677, 5.072508, 18.86641], [5.091031, 7.413368, 19.767831], [3.650677, 1.146153, 20.355869], [5.081488, 3.543803, 20.980254], [3.650677, 5.943427, 21.757697], [5.091686, 8.378577, 22.479024], [3.650677, 1.213807, 0.359093], [5.106591, 3.651344, 1.05331], [3.650677, 6.047959, 1.821825], [5.105436, 8.49071, 2.435482], [3.650677, 2.200198, 3.055687], [5.108741, 4.652114, 3.892212], [3.650677, 7.004389, 4.570223], [5.109398, 0.705971, 5.13835], [5.291188, 6.533811, 17.021498], [3.650677, 2.15821, 15.697732], [5.028052, 4.583158, 15.059774], [3.650677, 7.693628, 15.13075], [5.110106, 0.798413, 13.622135], [3.650677, 3.137251, 12.95324], [5.075882, 5.525699, 12.290057], [3.650677, 7.9638, 11.754505], [5.108758, 1.650633, 10.876601], [3.650677, 4.051674, 10.25494], [5.096036, 6.56631, 9.664412], [3.650677, 8.989834, 8.822644], [5.112124, 2.586914, 8.139283], [3.650677, 5.059358, 7.608861], [5.116167, 7.416716, 6.975247], [3.650677, 3.071198, 5.73879], [6.4511, 9.003335, 17.920301], [8.025158, 2.58062, 18.332642], [6.586161, 5.030933, 19.022825], [8.025158, 7.412628, 19.708242], [6.555708, 1.136794, 20.528667], [8.025158, 3.562719, 21.05889], [6.569106, 5.975398, 21.793494], [8.025158, 8.379209, 22.503281], [6.561894, 1.242249, 0.419129], [8.025158, 3.666425, 1.082972], [6.563274, 6.064241, 1.830323], [8.025158, 8.501439, 2.455268], [6.563771, 2.209725, 3.09008], [8.025158, 4.659255, 3.898346], [6.565759, 7.009648, 4.568755], [8.025158, 0.710841, 5.155748], [8.025158, 8.130846, 15.94451], [6.538598, 1.998901, 15.738941], [8.025158, 4.873556, 16.034043], [6.221365, 7.004098, 14.281458], [8.025158, 0.760858, 13.585297], [6.5997, 3.208569, 13.107719], [8.025158, 5.61973, 12.499261], [6.565999, 8.015015, 11.641056], [8.025158, 1.691833, 10.913479], [6.592828, 4.081153, 10.343071], [8.025158, 6.540355, 9.684797], [6.572556, 8.990875, 8.838608], [8.025158, 2.588728, 8.159008], [6.564299, 5.053447, 7.661907], [8.025158, 7.409022, 6.978262], [6.569798, 3.091534, 5.757864]]}}, {"cell": "Σ9(221) tilt boundary with one Ba", "site": "in place of one Au, with the grains slid, 15 neighbours at 3.19–3.76 Å and the next at 3.98", "energy_from_the_grain_eV": -1.826, "k_mesh": [4, 4, 2], "energy_eV": -1256495.9708578768, "stress_GPa": [[-0.2118, 0.0552, 0.7401], [0.0552, -1.8805, -0.2564], [0.7401, -0.2564, -4.2751]], "total_site_moment_bohr_magnetons": 0.0, "start_made_by": "relaxation in the learned potential PET-OMat", "start_angstrom": {"symbols": ["Au", "Au", "Au", "Au", "Au", "Au", "Au", "Au", "Au", "Au", "Au", "Au", "Au", "Au", "Au", "Au", "Au", "Au", "Au", "Au", "Au", "Au", "Au", "Au", "Au", "Au", "Au", "Au", "Au", "Au", "Au", "Au", "Au", "Au", "Au", "Au", "Au", "Au", "Au", "Au", "Au", "Au", "Au", "Au", "Au", "Au", "Au", "Au", "Au", "Au", "Au", "Au", "Au", "Au", "Au", "Au", "Au", "Au", "Au", "Au", "Au", "Au", "Au", "Au", "Au", "Au", "Au", "Ba", "Au", "Au", "Au", "Au", "Au", "Au", "Au", "Au", "Au", "Au", "Au", "Au", "Au", "Au", "Au", "Au", "Au", "Au", "Au", "Au", "Au", "Au", "Au", "Au", "Au", "Au", "Au", "Au"], "cell": [[8.748961, 0.0, 0.0], [0.0, 8.748961, 0.0], [0.0, 0.874896, 22.723757]], "positions": [[0.040379, 8.657632, 16.366543], [1.539042, 1.324332, 18.269155], [0.483464, 4.017064, 18.838771], [2.708216, 5.747218, 19.404733], [0.103222, 1.672233, 20.595566], [1.637669, 4.000068, 21.363849], [0.253908, 6.327414, 21.992152], [1.635201, 8.755381, 22.453769], [0.355504, 1.496672, 0.571188], [1.939293, 3.937858, 1.319743], [0.572614, 6.335206, 1.934881], [2.047151, 8.684347, 2.580792], [0.64003, 2.34814, 3.212722], [2.266757, 4.822041, 4.030595], [0.835739, 7.145723, 4.674583], [2.30122, 0.832851, 5.316089], [1.271781, 6.078269, 17.063118], [1.394074, 2.316585, 15.657381], [2.825697, 4.724089, 14.990419], [1.362225, 7.1473, 14.43587], [2.74538, 0.744042, 13.728047], [1.269744, 3.158173, 12.928878], [2.64032, 5.668994, 12.37609], [1.161829, 8.106963, 11.686716], [2.570097, 1.732711, 10.929317], [1.061704, 4.176214, 10.327609], [2.493878, 6.641181, 9.72995], [0.955076, 9.094976, 8.892155], [2.37971, 2.676507, 8.201475], [0.920231, 5.159522, 7.69338], [2.35064, 7.501056, 7.072197], [0.867323, 3.213933, 5.82613], [2.949391, 8.340542, 16.630148], [4.459157, 1.366691, 18.236357], [3.053993, 3.751052, 17.566666], [4.422347, 7.862749, 19.847269], [3.017715, 1.61236, 20.591446], [4.497975, 4.02682, 21.370604], [3.125766, 6.440528, 21.998293], [4.636802, 8.784167, 22.539612], [3.2624, 1.49306, 0.583549], [4.841335, 3.93647, 1.31885], [3.487488, 6.337638, 1.943795], [4.978989, 8.694068, 2.540459], [3.558105, 2.335076, 3.238123], [5.179924, 4.82519, 4.025392], [3.754096, 7.161209, 4.671448], [5.227692, 0.829293, 5.267328], [4.749541, 6.252795, 17.463081], [4.29793, 2.213674, 15.614138], [5.623761, 4.69244, 15.068819], [4.298198, 7.136118, 14.555798], [5.657862, 0.751968, 13.682825], [4.161567, 3.201738, 12.976154], [5.553827, 5.703926, 12.417279], [4.065741, 8.084773, 11.718917], [5.470055, 1.737927, 10.945591], [3.983271, 4.178308, 10.347812], [5.406351, 6.650887, 9.732814], [3.877333, 9.086732, 8.885436], [5.300073, 2.687222, 8.216949], [3.839147, 5.15895, 7.706001], [5.268473, 7.509766, 7.057427], [3.800014, 3.20901, 5.840836], [5.9491, 8.625285, 16.462048], [7.430689, 1.830365, 18.182694], [5.564068, 3.973984, 18.880357], [7.770104, 7.412128, 19.234643], [5.972602, 1.580773, 20.558383], [7.420273, 4.149976, 21.046613], [6.012122, 6.388401, 21.884323], [7.530452, 8.717701, 22.456821], [6.223259, 1.537154, 0.5007], [7.726441, 3.888294, 1.203055], [6.416476, 6.305522, 1.908897], [7.870217, 8.682929, 2.555801], [6.481696, 2.351545, 3.196076], [8.090033, 4.806668, 3.9693], [6.675228, 7.148301, 4.657818], [8.138788, 0.831479, 5.282771], [7.33679, 4.977715, 17.142532], [7.200955, 2.343286, 15.560942], [8.734601, 4.647519, 14.881028], [7.211281, 7.06197, 14.580271], [8.560442, 0.784759, 13.647463], [7.046232, 3.249723, 12.953814], [8.463071, 5.711677, 12.339289], [6.982649, 8.0979, 11.706145], [8.36845, 1.754577, 10.931264], [6.884564, 4.196545, 10.333945], [8.318761, 6.660929, 9.707432], [6.785752, 9.095956, 8.879144], [8.212971, 2.687234, 8.209312], [6.750028, 5.162301, 7.690873], [8.181925, 7.510758, 7.056932], [6.711817, 3.210397, 5.824186]]}, "relaxed_by_dft_angstrom": {"symbols": ["Au", "Au", "Au", "Au", "Au", "Au", "Au", "Au", "Au", "Au", "Au", "Au", "Au", "Au", "Au", "Au", "Au", "Au", "Au", "Au", "Au", "Au", "Au", "Au", "Au", "Au", "Au", "Au", "Au", "Au", "Au", "Au", "Au", "Au", "Au", "Au", "Au", "Au", "Au", "Au", "Au", "Au", "Au", "Au", "Au", "Au", "Au", "Au", "Au", "Au", "Au", "Au", "Au", "Au", "Au", "Au", "Au", "Au", "Au", "Au", "Au", "Au", "Au", "Au", "Au", "Au", "Au", "Ba", "Au", "Au", "Au", "Au", "Au", "Au", "Au", "Au", "Au", "Au", "Au", "Au", "Au", "Au", "Au", "Au", "Au", "Au", "Au", "Au", "Au", "Au", "Au", "Au", "Au", "Au", "Au", "Au"], "cell": [[8.748961, 0.0, 0.0], [0.0, 8.748961, 0.0], [0.0, 0.874896, 22.723757]], "positions": [[0.032313, 8.662828, 16.394191], [1.535283, 1.304351, 18.293557], [0.480597, 4.008028, 18.828387], [2.672986, 5.767697, 19.409453], [0.101638, 1.654643, 20.630805], [1.649507, 3.990682, 21.338652], [0.274874, 6.314849, 21.986194], [1.645717, 8.733392, 22.466119], [0.365819, 1.510625, 0.568571], [1.948069, 3.942535, 1.309293], [0.564207, 6.335462, 1.944476], [2.045288, 8.697544, 2.556928], [0.6257, 2.366055, 3.201261], [2.262291, 4.829062, 4.041465], [0.833146, 7.156707, 4.660534], [2.284976, 0.829578, 5.294444], [1.257309, 6.107792, 17.062592], [1.3686, 2.335738, 15.690052], [2.81417, 4.736484, 14.996293], [1.351353, 7.150706, 14.424499], [2.730316, 0.762197, 13.74248], [1.252052, 3.163049, 12.947798], [2.645846, 5.664909, 12.362944], [1.164283, 8.103786, 11.697273], [2.567865, 1.733253, 10.932927], [1.076426, 4.160315, 10.318524], [2.511273, 6.637741, 9.721119], [0.965577, 9.081209, 8.900644], [2.384782, 2.662596, 8.192634], [0.942773, 5.155926, 7.683077], [2.366074, 7.505992, 7.061745], [0.859248, 3.200114, 5.821048], [2.944188, 8.331092, 16.651872], [4.445872, 1.345978, 18.249974], [3.040932, 3.754846, 17.584303], [4.43949, 7.845393, 19.862981], [3.015116, 1.58627, 20.619148], [4.509212, 4.020978, 21.343699], [3.14281, 6.429034, 22.001655], [4.644978, 8.766448, 22.555853], [3.273528, 1.506994, 0.574772], [4.847273, 3.939945, 1.306728], [3.483728, 6.337619, 1.955161], [4.973937, 8.711283, 2.524985], [3.54544, 2.350197, 3.228621], [5.174839, 4.833526, 4.036145], [3.753335, 7.170295, 4.662114], [5.213823, 0.827562, 5.255287], [4.76575, 6.275936, 17.487466], [4.280549, 2.231707, 15.639557], [5.613398, 4.716997, 15.083575], [4.289209, 7.143004, 14.52946], [5.643333, 0.768645, 13.685064], [4.15091, 3.200002, 12.986669], [5.557939, 5.689398, 12.395013], [4.068744, 8.086595, 11.723143], [5.472885, 1.735239, 10.939745], [3.992132, 4.166796, 10.342146], [5.423223, 6.644033, 9.722079], [3.888305, 9.081841, 8.88933], [5.306953, 2.680688, 8.207376], [3.859576, 5.155472, 7.695542], [5.282254, 7.510726, 7.049127], [3.789617, 3.196623, 5.834782], [5.947306, 8.626665, 16.483206], [7.432523, 1.803883, 18.202767], [5.551617, 3.941064, 18.8588], [7.79733, 7.405415, 19.255213], [5.972769, 1.552565, 20.584012], [7.422962, 4.15469, 21.011776], [6.022749, 6.381769, 21.884466], [7.543071, 8.699624, 22.466513], [6.238919, 1.546991, 0.490747], [7.731347, 3.902761, 1.191164], [6.409809, 6.313366, 1.917963], [7.869088, 8.698328, 2.542654], [6.465619, 2.36914, 3.182333], [8.085667, 4.8133, 3.981912], [6.674019, 7.158134, 4.648302], [8.124713, 0.829899, 5.269915], [7.32499, 5.025818, 17.170384], [7.177884, 2.361679, 15.589035], [8.712042, 4.67008, 14.899809], [7.197908, 7.079159, 14.525625], [8.546607, 0.797556, 13.65868], [7.036072, 3.251031, 12.966493], [8.476976, 5.691434, 12.321052], [6.985053, 8.090262, 11.707627], [8.371103, 1.74857, 10.933055], [6.897823, 4.179867, 10.322887], [8.336309, 6.651523, 9.698568], [6.798672, 9.08733, 8.879289], [8.220494, 2.678008, 8.201128], [6.771996, 5.158595, 7.675018], [8.198526, 7.510708, 7.048019], [6.701675, 3.195373, 5.816188]]}}, {"cell": "Σ9(221) tilt boundary with one Ba", "site": "in place of one Au, 1.1 Å from site 10, with like sites only 2.92 Å apart, 16 neighbours at 3.17–3.82 Å and the next at 4.59", "energy_from_the_grain_eV": -1.543, "k_mesh": [4, 4, 2], "energy_eV": -1256496.258716897, "stress_GPa": [[0.0208, -0.0, -0.0], [-0.0, -1.4684, 0.2236], [-0.0, 0.2236, -2.0333]], "total_site_moment_bohr_magnetons": 0.0, "start_made_by": "relaxation in the learned potential PET-OMat", "start_angstrom": {"symbols": ["Au", "Au", "Au", "Au", "Au", "Au", "Au", "Au", "Au", "Au", "Au", "Au", "Au", "Au", "Au", "Au", "Au", "Au", "Au", "Au", "Au", "Au", "Au", "Au", "Au", "Au", "Au", "Au", "Au", "Au", "Au", "Au", "Au", "Au", "Au", "Au", "Au", "Au", "Au", "Au", "Au", "Au", "Au", "Au", "Au", "Au", "Au", "Au", "Au", "Au", "Au", "Au", "Au", "Au", "Au", "Au", "Au", "Au", "Au", "Au", "Au", "Au", "Au", "Au", "Au", "Au", "Au", "Au", "Au", "Au", "Au", "Au", "Au", "Au", "Au", "Au", "Au", "Au", "Au", "Au", "Au", "Au", "Au", "Au", "Au", "Au", "Ba", "Au", "Au", "Au", "Au", "Au", "Au", "Au", "Au", "Au"], "cell": [[8.748961, 0.0, 0.0], [0.0, 8.748961, 0.0], [0.0, 0.874896, 22.723757]], "positions": [[0.779889, 8.958239, 17.795172], [2.210066, 2.634742, 18.088101], [0.705813, 4.932903, 18.930467], [2.210509, 7.391137, 19.71534], [0.748628, 1.110344, 20.441089], [2.182862, 3.510406, 20.978066], [0.751336, 5.955689, 21.736805], [2.205361, 8.393471, 22.420068], [0.737519, 1.230905, 0.378722], [2.195199, 3.657448, 1.029415], [0.742551, 6.085685, 1.772031], [2.197172, 8.514756, 2.404887], [0.73542, 2.23467, 3.054507], [2.19332, 4.701138, 3.832249], [0.734744, 7.057315, 4.524522], [2.190472, 0.761809, 5.112719], [2.249506, 6.320485, 17.078699], [0.79521, 2.004196, 15.620134], [1.987236, 4.550186, 15.014779], [1.039024, 7.89452, 15.259851], [2.280447, 0.74857, 13.51751], [0.73368, 3.072016, 12.953208], [2.230126, 5.663508, 12.346113], [0.766695, 8.115241, 11.563794], [2.222412, 1.778476, 10.788133], [0.698573, 4.232949, 10.405371], [2.179855, 6.605076, 9.625185], [0.722796, 9.067931, 8.758147], [2.194094, 2.636728, 8.072575], [0.727574, 5.093468, 7.658968], [2.179898, 7.448136, 6.930497], [0.725791, 3.164959, 5.713372], [3.650676, 8.869086, 17.591964], [5.091287, 2.634742, 18.088101], [3.650676, 4.889389, 18.992658], [5.090844, 7.391137, 19.71534], [3.650676, 1.122559, 20.303442], [5.11849, 3.510406, 20.978066], [3.650676, 5.941982, 21.735217], [5.095991, 8.393471, 22.420068], [3.650676, 1.214126, 0.322029], [5.106153, 3.657448, 1.029415], [3.650676, 6.084007, 1.75808], [5.104181, 8.514756, 2.404887], [3.650676, 2.220962, 3.02479], [5.108033, 4.701138, 3.832249], [3.650676, 7.05384, 4.526561], [5.11088, 0.761809, 5.112719], [5.051847, 6.320485, 17.078699], [3.650676, 2.157361, 15.658881], [5.314117, 4.550186, 15.014779], [3.650676, 6.869611, 14.543458], [5.020906, 0.74857, 13.51751], [3.650676, 3.241492, 12.979033], [5.071226, 5.663508, 12.346113], [3.650676, 8.046586, 11.572205], [5.07894, 1.778476, 10.788133], [3.650676, 4.165476, 10.230945], [5.121498, 6.605076, 9.625185], [3.650676, 9.035379, 8.750719], [5.107259, 2.636728, 8.072575], [3.650676, 5.107613, 7.573635], [5.121455, 7.448136, 6.930497], [3.650676, 3.146641, 5.680193], [6.521464, 8.958239, 17.795172], [8.025157, 2.505097, 18.377689], [6.59554, 4.932903, 18.930467], [8.025157, 7.414422, 19.797006], [6.552724, 1.110344, 20.441089], [8.025157, 3.562929, 21.056711], [6.550017, 5.955689, 21.736805], [8.025157, 8.388399, 22.479654], [6.563834, 1.230905, 0.378722], [8.025157, 3.680874, 1.050171], [6.558801, 6.085685, 1.772031], [8.025157, 8.522304, 2.430458], [6.565933, 2.23467, 3.054507], [8.025157, 4.704663, 3.83944], [6.566609, 7.057315, 4.524522], [8.025157, 0.7634, 5.130341], [8.025157, 6.692521, 17.071897], [6.506143, 2.004196, 15.620134], [8.025157, 4.201416, 16.225133], [6.262328, 7.89452, 15.259851], [8.025157, 0.629777, 13.628016], [6.567673, 3.072016, 12.953208], [8.025157, 5.908719, 13.456053], [6.534658, 8.115241, 11.563794], [8.025157, 1.753554, 10.862444], [6.60278, 4.232949, 10.405371], [8.025157, 6.621483, 9.710788], [6.578557, 9.067931, 8.758147], [8.025157, 2.675875, 8.148112], [6.573779, 5.093468, 7.658968], [8.025157, 7.435942, 6.93892], [6.575562, 3.164959, 5.713372]]}, "relaxed_by_dft_angstrom": {"symbols": ["Au", "Au", "Au", "Au", "Au", "Au", "Au", "Au", "Au", "Au", "Au", "Au", "Au", "Au", "Au", "Au", "Au", "Au", "Au", "Au", "Au", "Au", "Au", "Au", "Au", "Au", "Au", "Au", "Au", "Au", "Au", "Au", "Au", "Au", "Au", "Au", "Au", "Au", "Au", "Au", "Au", "Au", "Au", "Au", "Au", "Au", "Au", "Au", "Au", "Au", "Au", "Au", "Au", "Au", "Au", "Au", "Au", "Au", "Au", "Au", "Au", "Au", "Au", "Au", "Au", "Au", "Au", "Au", "Au", "Au", "Au", "Au", "Au", "Au", "Au", "Au", "Au", "Au", "Au", "Au", "Au", "Au", "Au", "Au", "Au", "Au", "Ba", "Au", "Au", "Au", "Au", "Au", "Au", "Au", "Au", "Au"], "cell": [[8.748961, 0.0, 0.0], [0.0, 8.748961, 0.0], [0.0, 0.874896, 22.723757]], "positions": [[0.786789, 8.974266, 17.800249], [2.214089, 2.640469, 18.102866], [0.704567, 4.945095, 18.925948], [2.209325, 7.3852, 19.707171], [0.754861, 1.108815, 20.449868], [2.182169, 3.520788, 20.986423], [0.747746, 5.960225, 21.739216], [2.203956, 8.386153, 22.422398], [0.737047, 1.23192, 0.380588], [2.193426, 3.661542, 1.031178], [0.741409, 6.084418, 1.779763], [2.198466, 8.511577, 2.401723], [0.736562, 2.232155, 3.058671], [2.192308, 4.693707, 3.841767], [0.734496, 7.051712, 4.526416], [2.188763, 0.750626, 5.11327], [2.253744, 6.308199, 17.053232], [0.792028, 2.022967, 15.623244], [1.984398, 4.545753, 14.977604], [1.069138, 7.893798, 15.246126], [2.282304, 0.763317, 13.51623], [0.719602, 3.072481, 12.945384], [2.218205, 5.664269, 12.324994], [0.764525, 8.10689, 11.582761], [2.220239, 1.776293, 10.778575], [0.698476, 4.22611, 10.401512], [2.177132, 6.610263, 9.625073], [0.720201, 9.070028, 8.757865], [2.197105, 2.632718, 8.067361], [0.726944, 5.089503, 7.661604], [2.17595, 7.446263, 6.936095], [0.723054, 3.155354, 5.716391], [3.650676, 8.865825, 17.616391], [5.087264, 2.640469, 18.102866], [3.650676, 4.896744, 18.994173], [5.092027, 7.3852, 19.707171], [3.650676, 1.121847, 20.327375], [5.119184, 3.520788, 20.986423], [3.650676, 5.948809, 21.742909], [5.097396, 8.386153, 22.422398], [3.650676, 1.221133, 0.328824], [5.107927, 3.661542, 1.031178], [3.650676, 6.081795, 1.774908], [5.102887, 8.511577, 2.401723], [3.650676, 2.217544, 3.02881], [5.109044, 4.693707, 3.841767], [3.650676, 7.042383, 4.538146], [5.112589, 0.750626, 5.11327], [5.047608, 6.308199, 17.053232], [3.650676, 2.160032, 15.672895], [5.316954, 4.545753, 14.977604], [3.650676, 6.853568, 14.510282], [5.019049, 0.763317, 13.51623], [3.650676, 3.233822, 12.961628], [5.083147, 5.664269, 12.324994], [3.650676, 8.045397, 11.580127], [5.081113, 1.776293, 10.778575], [3.650676, 4.165775, 10.224543], [5.124221, 6.610263, 9.625073], [3.650676, 9.031729, 8.75432], [5.104248, 2.632718, 8.067361], [3.650676, 5.104525, 7.57074], [5.125403, 7.446263, 6.936095], [3.650676, 3.130362, 5.681836], [6.514563, 8.974266, 17.800249], [8.025157, 2.507318, 18.395641], [6.596785, 4.945095, 18.925948], [8.025157, 7.417511, 19.786594], [6.546491, 1.108815, 20.449868], [8.025157, 3.564582, 21.052904], [6.553607, 5.960225, 21.739216], [8.025157, 8.388205, 22.477506], [6.564306, 1.23192, 0.380588], [8.025157, 3.678584, 1.052042], [6.559944, 6.084418, 1.779763], [8.025157, 8.523013, 2.42753], [6.56479, 2.232155, 3.058671], [8.025157, 4.700976, 3.843287], [6.566856, 7.051712, 4.526416], [8.025157, 0.756132, 5.129302], [8.025157, 6.72696, 17.047311], [6.509324, 2.022967, 15.623244], [8.025157, 4.217843, 16.234168], [6.232215, 7.893798, 15.246126], [8.025157, 0.630991, 13.644611], [6.58175, 3.072481, 12.945384], [8.025157, 5.923154, 13.473402], [6.536827, 8.10689, 11.582761], [8.025157, 1.742175, 10.85273], [6.602877, 4.22611, 10.401512], [8.025157, 6.624908, 9.715509], [6.581152, 9.070028, 8.757865], [8.025157, 2.678684, 8.145831], [6.574409, 5.089503, 7.661604], [8.025157, 7.433611, 6.938227], [6.578299, 3.155354, 5.716391]]}}, {"cell": "clean Σ11(113) tilt boundary", "k_mesh": [4, 4, 2], "energy_eV": -1263695.1050534805, "stress_GPa": [[1.6013, 0.0228, -0.0602], [0.0228, 1.009, -0.0839], [-0.0602, -0.0839, 0.1366]], "total_site_moment_bohr_magnetons": 0.0, "start_made_by": "relaxation in the learned potential PET-OMat", "start_angstrom": {"symbols": ["Au", "Au", "Au", "Au", "Au", "Au", "Au", "Au", "Au", "Au", "Au", "Au", "Au", "Au", "Au", "Au", "Au", "Au", "Au", "Au", "Au", "Au", "Au", "Au", "Au", "Au", "Au", "Au", "Au", "Au", "Au", "Au", "Au", "Au", "Au", "Au", "Au", "Au", "Au", "Au", "Au", "Au", "Au", "Au", "Au", "Au", "Au", "Au", "Au", "Au", "Au", "Au", "Au", "Au", "Au", "Au", "Au", "Au", "Au", "Au", "Au", "Au", "Au", "Au", "Au", "Au", "Au", "Au", "Au", "Au", "Au", "Au", "Au", "Au", "Au", "Au", "Au", "Au", "Au", "Au", "Au", "Au", "Au", "Au", "Au", "Au", "Au", "Au", "Au", "Au", "Au", "Au", "Au", "Au", "Au", "Au"], "cell": [[8.748961, 0.0, -0.0], [0.0, 9.672341, 0.0], [-1.45816, 0.322411, 20.203903]], "positions": [[1.474496, 0.889188, 15.903014], [1.472455, 3.501271, 17.052538], [0.012107, 1.27836, 18.371809], [0.009896, 3.880504, 19.562474], [2.925532, 1.340649, 0.649553], [2.923322, 3.942793, 1.840217], [1.462973, 1.719882, 3.159488], [1.460933, 4.331966, 4.309012], [0.013176, 3.117841, 14.535569], [1.46879, 0.89803, 13.159774], [1.469209, 3.515287, 12.022887], [0.009664, 1.307419, 10.686783], [2.925765, 3.913735, 9.525243], [1.46622, 1.705866, 8.18914], [1.466639, 4.323123, 7.052253], [2.922253, 2.103312, 5.676458], [2.932656, 5.725358, 15.903014], [2.930615, 8.337442, 17.052538], [1.470267, 6.114531, 18.371809], [1.468057, 8.716675, 19.562474], [4.383692, 6.17682, 0.649553], [4.381482, 8.778964, 1.840217], [2.921134, 6.556053, 3.159488], [2.919093, 9.168136, 4.309012], [1.471336, 7.954012, 14.535569], [2.92695, 5.734201, 13.159774], [2.927369, 8.351458, 12.022887], [1.467824, 6.143589, 10.686783], [4.383925, 8.749905, 9.525243], [2.92438, 6.542037, 8.18914], [2.924799, 9.159294, 7.052253], [4.380413, 6.939483, 5.676458], [4.390816, 0.889188, 15.903014], [4.388776, 3.501271, 17.052538], [2.928428, 1.27836, 18.371809], [2.926217, 3.880504, 19.562474], [5.841853, 1.340649, 0.649553], [5.839642, 3.942793, 1.840217], [4.379294, 1.719882, 3.159488], [4.377253, 4.331966, 4.309012], [2.929496, 3.117841, 14.535569], [4.38511, 0.89803, 13.159774], [4.385529, 3.515287, 12.022887], [2.925984, 1.307419, 10.686783], [5.842086, 3.913735, 9.525243], [4.382541, 1.705866, 8.18914], [4.382959, 4.323123, 7.052253], [5.838574, 2.103312, 5.676458], [5.848977, 5.725358, 15.903014], [5.846936, 8.337442, 17.052538], [4.386588, 6.114531, 18.371809], [4.384377, 8.716675, 19.562474], [7.300013, 6.17682, 0.649553], [7.297802, 8.778964, 1.840217], [5.837454, 6.556053, 3.159488], [5.835413, 9.168136, 4.309012], [4.387656, 7.954012, 14.535569], [5.84327, 5.734201, 13.159774], [5.843689, 8.351458, 12.022887], [4.384144, 6.143589, 10.686783], [7.300246, 8.749905, 9.525243], [5.840701, 6.542037, 8.18914], [5.84112, 9.159294, 7.052253], [7.296734, 6.939483, 5.676458], [7.307137, 0.889188, 15.903014], [7.305096, 3.501271, 17.052538], [5.844748, 1.27836, 18.371809], [5.842537, 3.880504, 19.562474], [0.009212, 1.340649, 0.649553], [0.007001, 3.942793, 1.840217], [7.295614, 1.719882, 3.159488], [7.293574, 4.331966, 4.309012], [5.845817, 3.117841, 14.535569], [7.301431, 0.89803, 13.159774], [7.30185, 3.515287, 12.022887], [5.842305, 1.307419, 10.686783], [0.009445, 3.913735, 9.525243], [7.298861, 1.705866, 8.18914], [7.29928, 4.323123, 7.052253], [0.005933, 2.103312, 5.676458], [0.016336, 5.725358, 15.903014], [0.014295, 8.337442, 17.052538], [7.302908, 6.114531, 18.371809], [7.300698, 8.716675, 19.562474], [1.467372, 6.17682, 0.649553], [1.465161, 8.778964, 1.840217], [0.004813, 6.556053, 3.159488], [0.002772, 9.168136, 4.309012], [7.303977, 7.954012, 14.535569], [0.010629, 5.734201, 13.159774], [0.011048, 8.351458, 12.022887], [7.300465, 6.143589, 10.686783], [1.467605, 8.749905, 9.525243], [0.00806, 6.542037, 8.18914], [0.008479, 9.159294, 7.052253], [1.464093, 6.939483, 5.676458]]}, "relaxed_by_dft_angstrom": {"symbols": ["Au", "Au", "Au", "Au", "Au", "Au", "Au", "Au", "Au", "Au", "Au", "Au", "Au", "Au", "Au", "Au", "Au", "Au", "Au", "Au", "Au", "Au", "Au", "Au", "Au", "Au", "Au", "Au", "Au", "Au", "Au", "Au", "Au", "Au", "Au", "Au", "Au", "Au", "Au", "Au", "Au", "Au", "Au", "Au", "Au", "Au", "Au", "Au", "Au", "Au", "Au", "Au", "Au", "Au", "Au", "Au", "Au", "Au", "Au", "Au", "Au", "Au", "Au", "Au", "Au", "Au", "Au", "Au", "Au", "Au", "Au", "Au", "Au", "Au", "Au", "Au", "Au", "Au", "Au", "Au", "Au", "Au", "Au", "Au", "Au", "Au", "Au", "Au", "Au", "Au", "Au", "Au", "Au", "Au", "Au", "Au"], "cell": [[8.748961, 0.0, 0.0], [0.0, 9.672341, 0.0], [-1.45816, 0.322411, 20.203903]], "positions": [[1.462733, 0.82337, 15.901835], [1.465332, 3.448402, 17.048125], [0.008065, 1.247848, 18.374719], [0.009498, 3.867455, 19.557189], [2.92593, 1.353698, 0.654838], [2.927363, 3.973306, 1.837307], [1.470097, 1.772751, 3.163901], [1.472696, 4.397784, 4.310191], [0.010022, 3.039723, 14.536268], [1.473554, 0.843399, 13.15572], [1.470501, 3.47619, 12.028495], [0.010741, 1.298794, 10.679949], [2.924688, 3.92236, 9.532078], [1.464928, 1.744964, 8.183531], [1.461875, 4.377754, 7.056307], [2.925407, 2.181431, 5.675758], [2.920893, 5.65954, 15.901835], [2.923492, 8.284573, 17.048125], [1.466226, 6.084018, 18.374719], [1.467659, 8.703626, 19.557189], [4.384091, 6.189869, 0.654838], [4.385524, 8.809476, 1.837307], [2.928257, 6.608922, 3.163901], [2.930856, 9.233954, 4.310191], [1.468182, 7.875893, 14.536268], [2.931714, 5.67957, 13.15572], [2.928662, 8.31236, 12.028495], [1.468901, 6.134964, 10.679949], [4.382848, 8.75853, 9.532078], [2.923088, 6.581134, 8.183531], [2.920035, 9.213925, 7.056307], [4.383567, 7.017601, 5.675758], [4.379053, 0.82337, 15.901835], [4.381652, 3.448402, 17.048125], [2.924386, 1.247848, 18.374719], [2.925819, 3.867455, 19.557189], [5.842251, 1.353698, 0.654838], [5.843684, 3.973306, 1.837307], [4.386417, 1.772751, 3.163901], [4.389017, 4.397784, 4.310191], [2.926343, 3.039723, 14.536268], [4.389874, 0.843399, 13.15572], [4.386822, 3.47619, 12.028495], [2.927061, 1.298794, 10.679949], [5.841008, 3.92236, 9.532078], [4.381248, 1.744964, 8.183531], [4.378195, 4.377754, 7.056307], [5.841727, 2.181431, 5.675758], [5.837213, 5.65954, 15.901835], [5.839812, 8.284573, 17.048125], [4.382546, 6.084018, 18.374719], [4.383979, 8.703626, 19.557189], [7.300411, 6.189869, 0.654838], [7.301844, 8.809476, 1.837307], [5.844578, 6.608922, 3.163901], [5.847177, 9.233954, 4.310191], [4.384503, 7.875893, 14.536268], [5.848035, 5.67957, 13.15572], [5.844982, 8.31236, 12.028495], [4.385221, 6.134964, 10.679949], [7.299168, 8.75853, 9.532078], [5.839408, 6.581134, 8.183531], [5.836355, 9.213925, 7.056307], [7.299887, 7.017601, 5.675758], [7.295373, 0.82337, 15.901835], [7.297973, 3.448402, 17.048125], [5.840706, 1.247848, 18.374719], [5.842139, 3.867455, 19.557189], [0.00961, 1.353698, 0.654838], [0.011043, 3.973306, 1.837307], [7.302738, 1.772751, 3.163901], [7.305337, 4.397784, 4.310191], [5.842663, 3.039723, 14.536268], [7.306195, 0.843399, 13.15572], [7.303142, 3.47619, 12.028495], [5.843382, 1.298794, 10.679949], [0.008368, 3.92236, 9.532078], [7.297568, 1.744964, 8.183531], [7.294516, 4.377754, 7.056307], [0.009086, 2.181431, 5.675758], [0.004572, 5.65954, 15.901835], [0.007172, 8.284573, 17.048125], [7.298866, 6.084018, 18.374719], [7.300299, 8.703626, 19.557189], [1.46777, 6.189869, 0.654838], [1.469203, 8.809476, 1.837307], [0.011937, 6.608922, 3.163901], [0.014536, 9.233954, 4.310191], [7.300823, 7.875893, 14.536268], [0.015394, 5.67957, 13.15572], [0.012341, 8.31236, 12.028495], [7.301542, 6.134964, 10.679949], [1.466528, 8.75853, 9.532078], [0.006767, 6.581134, 8.183531], [0.003715, 9.213925, 7.056307], [1.467247, 7.017601, 5.675758]]}}, {"cell": "Σ11(113) tilt boundary with one Ba", "site": "in place of one Au, 0.5 Å from site 1, with like sites only 2.75 Å apart, 11 neighbours at 2.92–3.31 Å and the next at 3.65", "energy_from_the_grain_eV": -0.674, "k_mesh": [4, 4, 2], "energy_eV": -1256496.9131319975, "stress_GPa": [[-0.5359, 0.0019, -0.0485], [0.0019, -1.6492, 0.2994], [-0.0485, 0.2994, -1.6798]], "total_site_moment_bohr_magnetons": 0.0, "start_made_by": "relaxation in the learned potential PET-OMat", "start_angstrom": {"symbols": ["Au", "Au", "Au", "Au", "Au", "Au", "Au", "Au", "Au", "Au", "Au", "Au", "Au", "Au", "Au", "Au", "Au", "Au", "Au", "Au", "Au", "Au", "Au", "Au", "Au", "Au", "Au", "Au", "Au", "Au", "Au", "Au", "Au", "Au", "Au", "Au", "Au", "Au", "Au", "Au", "Au", "Au", "Au", "Au", "Au", "Au", "Au", "Au", "Au", "Au", "Au", "Au", "Au", "Au", "Au", "Au", "Au", "Au", "Au", "Au", "Au", "Au", "Au", "Au", "Au", "Au", "Au", "Au", "Au", "Au", "Au", "Ba", "Au", "Au", "Au", "Au", "Au", "Au", "Au", "Au", "Au", "Au", "Au", "Au", "Au", "Au", "Au", "Au", "Au", "Au", "Au", "Au", "Au", "Au", "Au", "Au"], "cell": [[8.748961, 0.0, 0.0], [0.0, 9.672341, 0.0], [-1.45816, 0.322411, 20.203903]], "positions": [[1.45633, 0.734426, 15.930856], [1.457399, 3.402524, 17.026515], [0.002402, 1.273759, 18.371001], [0.009382, 3.959066, 19.499865], [2.927363, 1.556562, 0.603016], [2.931485, 4.167021, 1.750006], [1.457142, 2.051258, 3.160894], [1.575126, 4.641704, 4.228334], [-0.006938, 2.903152, 14.581738], [1.472942, 0.663713, 13.201286], [1.514225, 3.315595, 12.17306], [0.018149, 1.064862, 10.764394], [2.926335, 3.869467, 9.512132], [1.499555, 1.703249, 8.285753], [1.402157, 4.32676, 7.009006], [2.929377, 2.305636, 5.684241], [2.916013, 5.580577, 15.890605], [2.923, 8.230138, 17.023427], [1.462972, 6.107074, 18.3281], [1.468639, 8.786221, 19.495622], [4.374908, 6.336494, 0.582601], [4.356942, 9.076174, 1.738102], [2.933319, 6.911431, 3.070535], [2.93682, 9.476563, 4.279699], [1.46389, 7.750164, 14.529165], [2.934401, 5.580764, 13.149581], [2.929113, 8.179632, 12.016306], [1.481186, 6.035674, 10.648988], [4.352504, 8.628398, 9.534644], [2.926619, 6.493605, 8.092696], [2.919488, 9.215247, 7.02883], [4.407717, 7.101622, 5.610021], [4.377634, 0.73907, 15.932473], [4.384883, 3.410255, 17.059394], [2.927097, 1.276273, 18.367752], [2.92928, 3.96021, 19.497107], [5.843251, 1.526469, 0.627054], [5.851501, 4.175426, 1.822508], [4.407559, 2.051452, 3.158918], [4.301799, 4.64067, 4.23029], [2.930589, 2.921455, 14.602252], [4.390635, 0.663503, 13.201475], [4.348817, 3.315646, 12.170097], [2.928194, 1.201346, 10.748536], [5.709028, 3.719861, 9.801931], [4.349402, 1.702894, 8.285673], [4.442698, 4.326189, 7.010237], [5.818818, 2.105011, 5.834087], [5.82822, 5.573049, 15.877507], [5.83688, 8.229445, 17.025383], [4.391546, 6.112187, 18.344824], [4.384891, 8.778267, 19.513542], [7.301604, 6.315641, 0.621226], [7.305114, 8.99911, 1.750156], [5.796258, 6.924024, 3.029064], [5.769767, 9.505992, 4.222431], [4.383101, 7.749785, 14.531297], [5.852588, 5.528529, 13.131345], [5.84949, 8.122155, 12.020917], [4.379602, 6.035546, 10.647744], [7.299739, 8.520082, 9.521496], [5.871933, 6.483694, 8.053867], [5.702409, 9.192464, 7.115507], [7.300568, 7.648991, 5.537452], [7.286995, 0.737949, 15.938577], [7.290535, 3.414662, 17.062732], [5.840524, 1.274251, 18.384688], [5.842281, 3.955534, 19.549184], [0.010774, 1.526826, 0.629852], [0.009147, 4.175579, 1.821356], [7.306488, 1.955275, 3.132395], [7.313889, 4.721636, 4.751324], [5.84896, 2.909456, 14.592162], [7.305297, 0.640165, 13.211481], [7.301624, 3.271985, 12.129809], [5.83866, 1.065252, 10.763634], [0.144703, 3.719805, 9.806508], [7.300033, 1.456767, 8.346931], [7.299589, 4.082259, 7.65257], [0.03853, 2.103937, 5.834163], [-0.000742, 5.57227, 15.874908], [0.000623, 8.225764, 17.020383], [7.290486, 6.109118, 18.340521], [7.300766, 8.774725, 19.512953], [1.479921, 6.336081, 0.582307], [1.503828, 9.076128, 1.737652], [0.069327, 6.923904, 3.027182], [0.103701, 9.50458, 4.222884], [7.297542, 7.726123, 14.531738], [0.014453, 5.527284, 13.12997], [0.00792, 8.121497, 12.01999], [7.303275, 5.930518, 10.624118], [1.499124, 8.628392, 9.534191], [-0.017989, 6.483415, 8.059698], [0.13707, 9.190683, 7.115285], [1.444083, 7.100582, 5.610304]]}, "relaxed_by_dft_angstrom": {"symbols": ["Au", "Au", "Au", "Au", "Au", "Au", "Au", "Au", "Au", "Au", "Au", "Au", "Au", "Au", "Au", "Au", "Au", "Au", "Au", "Au", "Au", "Au", "Au", "Au", "Au", "Au", "Au", "Au", "Au", "Au", "Au", "Au", "Au", "Au", "Au", "Au", "Au", "Au", "Au", "Au", "Au", "Au", "Au", "Au", "Au", "Au", "Au", "Au", "Au", "Au", "Au", "Au", "Au", "Au", "Au", "Au", "Au", "Au", "Au", "Au", "Au", "Au", "Au", "Au", "Au", "Au", "Au", "Au", "Au", "Au", "Au", "Ba", "Au", "Au", "Au", "Au", "Au", "Au", "Au", "Au", "Au", "Au", "Au", "Au", "Au", "Au", "Au", "Au", "Au", "Au", "Au", "Au", "Au", "Au", "Au", "Au"], "cell": [[8.748961, 0.0, 0.0], [0.0, 9.672341, 0.0], [-1.45816, 0.322411, 20.203903]], "positions": [[1.464551, 0.784544, 15.94316], [1.462433, 3.443795, 17.026164], [0.007118, 1.301804, 18.384715], [0.008024, 3.96179, 19.506304], [2.927247, 1.539907, 0.62316], [2.928501, 4.127405, 1.765058], [1.451121, 1.998608, 3.169703], [1.558323, 4.58283, 4.247157], [-0.00463, 2.950882, 14.576203], [1.471935, 0.70104, 13.210616], [1.503678, 3.341181, 12.158161], [0.015476, 1.107771, 10.764415], [2.92636, 3.874007, 9.528861], [1.498311, 1.696426, 8.277143], [1.402643, 4.295836, 7.013167], [2.926639, 2.236469, 5.690477], [2.925215, 5.621869, 15.880826], [2.92676, 8.266047, 17.018129], [1.466303, 6.122592, 18.323008], [1.466686, 8.777976, 19.491241], [4.377657, 6.304612, 0.579324], [4.355666, 9.025201, 1.730375], [2.928443, 6.840774, 3.065402], [2.927416, 9.4022, 4.267872], [1.467424, 7.789264, 14.52491], [2.929232, 5.608578, 13.140125], [2.928979, 8.216973, 12.018764], [1.476677, 6.067126, 10.64762], [4.358952, 8.652182, 9.532193], [2.927012, 6.479747, 8.105262], [2.926843, 9.186774, 7.027486], [4.403269, 7.044488, 5.618611], [4.382638, 0.79202, 15.947238], [4.388719, 3.452513, 17.060696], [2.925191, 1.301738, 18.382658], [2.927639, 3.960464, 19.504446], [5.847223, 1.505047, 0.638511], [5.85364, 4.13137, 1.837041], [4.403678, 1.995884, 3.166341], [4.301708, 4.578487, 4.245982], [2.931446, 2.956016, 14.598037], [4.391622, 0.701738, 13.210417], [4.353269, 3.343271, 12.154894], [2.928279, 1.215426, 10.74879], [5.71783, 3.747083, 9.775551], [4.354926, 1.6981, 8.275081], [4.453717, 4.299246, 7.014466], [5.810729, 2.038619, 5.804227], [5.83672, 5.616489, 15.87319], [5.841438, 8.270195, 17.021902], [4.392609, 6.130569, 18.337216], [4.384594, 8.775365, 19.508512], [7.300285, 6.280476, 0.616529], [7.302483, 8.94829, 1.74574], [5.793808, 6.854648, 3.026075], [5.753092, 9.419839, 4.217923], [4.388001, 7.793079, 14.527632], [5.849667, 5.568725, 13.12662], [5.850051, 8.171521, 12.017347], [4.376821, 6.06708, 10.649009], [7.301716, 8.568564, 9.524936], [5.869405, 6.491706, 8.077477], [5.716432, 9.167038, 7.108691], [7.300759, 7.570689, 5.5496], [7.298104, 0.791994, 15.949422], [7.293962, 3.45597, 17.063409], [5.842926, 1.298983, 18.390599], [5.841916, 3.95539, 19.552357], [0.007141, 1.507276, 0.643161], [0.004689, 4.134148, 1.837247], [7.301366, 1.891316, 3.155714], [7.303829, 4.668571, 4.759213], [5.850361, 2.950558, 14.585267], [7.303303, 0.690297, 13.215798], [7.29929, 3.317288, 12.110516], [5.840131, 1.107975, 10.762605], [0.135177, 3.744924, 9.777918], [7.300885, 1.476553, 8.32347], [7.302001, 4.094443, 7.624976], [0.042609, 2.035922, 5.806772], [0.003645, 5.618125, 15.873626], [0.004965, 8.263746, 17.016273], [7.289015, 6.129754, 18.336259], [7.300957, 8.7742, 19.507889], [1.477508, 6.304843, 0.578399], [1.499736, 9.026399, 1.73252], [0.063092, 6.853758, 3.024563], [0.101892, 9.418508, 4.218193], [7.297364, 7.780771, 14.526823], [0.011528, 5.567225, 13.129297], [0.006825, 8.170989, 12.020887], [7.30283, 5.976497, 10.632052], [1.496466, 8.652675, 9.533122], [-0.014241, 6.49075, 8.077895], [0.136081, 9.165576, 7.111691], [1.450524, 7.048206, 5.619691]]}}, {"cell": "Σ11(113) tilt boundary with one Ba", "site": "in place of one Au, 0.2 Å from site 3, with like sites only 2.92 Å apart, 12 neighbours at 3.03–3.24 Å and the next at 3.86", "energy_from_the_grain_eV": -0.665, "k_mesh": [4, 4, 2], "energy_eV": -1256496.862298419, "stress_GPa": [[-0.3335, 0.0123, -0.0469], [0.0123, -0.8045, -0.0535], [-0.0469, -0.0535, -1.984]], "total_site_moment_bohr_magnetons": 0.0, "start_made_by": "relaxation in the learned potential PET-OMat", "start_angstrom": {"symbols": ["Au", "Au", "Au", "Au", "Au", "Au", "Au", "Au", "Au", "Au", "Au", "Au", "Au", "Au", "Au", "Au", "Au", "Au", "Au", "Au", "Au", "Au", "Au", "Au", "Au", "Au", "Au", "Au", "Au", "Au", "Au", "Ba", "Au", "Au", "Au", "Au", "Au", "Au", "Au", "Au", "Au", "Au", "Au", "Au", "Au", "Au", "Au", "Au", "Au", "Au", "Au", "Au", "Au", "Au", "Au", "Au", "Au", "Au", "Au", "Au", "Au", "Au", "Au", "Au", "Au", "Au", "Au", "Au", "Au", "Au", "Au", "Au", "Au", "Au", "Au", "Au", "Au", "Au", "Au", "Au", "Au", "Au", "Au", "Au", "Au", "Au", "Au", "Au", "Au", "Au", "Au", "Au", "Au", "Au", "Au", "Au"], "cell": [[8.748961, 0.0, 0.0], [0.0, 9.672341, 0.0], [-1.45816, 0.322411, 20.203903]], "positions": [[1.456676, 0.77655, 15.90272], [1.46623, 3.394361, 17.047917], [0.00494, 1.243558, 18.365216], [0.007031, 3.866211, 19.542938], [2.914496, 1.354239, 0.619827], [2.920577, 3.984078, 1.803357], [1.464968, 1.932288, 3.158793], [1.524271, 4.583261, 4.314368], [0.00728, 2.993033, 14.551677], [1.473556, 0.815319, 13.168095], [1.467284, 3.449166, 12.057928], [0.012468, 1.343065, 10.691008], [2.914538, 3.908678, 9.585091], [1.451168, 1.877022, 8.211716], [1.514581, 4.533207, 7.05547], [2.885626, 2.128613, 5.698852], [2.915636, 5.604186, 15.914639], [2.920334, 8.243888, 17.041338], [1.471799, 6.053423, 18.349867], [1.465629, 8.70465, 19.527548], [4.386129, 6.149394, 0.559979], [4.388898, 8.742021, 1.795558], [2.858966, 6.654075, 2.937205], [2.858996, 9.286161, 4.28534], [1.46583, 7.839858, 14.558415], [2.935545, 5.629728, 13.19841], [2.927732, 8.278018, 12.066584], [1.435186, 6.13017, 10.803678], [4.385879, 8.683726, 9.577036], [2.870629, 6.596938, 8.396462], [2.843211, 9.247457, 7.097742], [4.387573, 6.782618, 5.658359], [4.372535, 0.775019, 15.903583], [4.378088, 3.398277, 17.047031], [2.923805, 1.215738, 18.359676], [2.927512, 3.82874, 19.542868], [5.858255, 1.352914, 0.618168], [5.852473, 3.982029, 1.806299], [4.39346, 1.587346, 3.045876], [4.38617, 4.053466, 4.234042], [2.925726, 2.983506, 14.549661], [4.392236, 0.793838, 13.170127], [4.387077, 3.418291, 12.057597], [2.915528, 1.271749, 10.720453], [5.856192, 3.910582, 9.586267], [4.382398, 1.564374, 8.299633], [4.382456, 4.072007, 7.164361], [5.885724, 2.130944, 5.693004], [5.826972, 5.610242, 15.904786], [5.836199, 8.257341, 17.034736], [4.380314, 6.052203, 18.340706], [4.387739, 8.702446, 19.523558], [7.339408, 6.216039, 0.526559], [7.332901, 8.892299, 1.794259], [5.920121, 6.655002, 2.935922], [5.93425, 9.285116, 4.284988], [4.382088, 7.829256, 14.551493], [5.846136, 5.629778, 13.191898], [5.848218, 8.278707, 12.064589], [4.386518, 6.073701, 10.775143], [7.329012, 8.799157, 9.585073], [5.897911, 6.596906, 8.395103], [5.912438, 9.248876, 7.096714], [7.395409, 7.210501, 5.682302], [7.290502, 0.786874, 15.90566], [7.294438, 3.408006, 17.048837], [5.842137, 1.242242, 18.362749], [5.845807, 3.86422, 19.54421], [0.012179, 1.428837, 0.659167], [0.011737, 4.082623, 1.839378], [7.320595, 1.930701, 3.157595], [7.251269, 4.581792, 4.315304], [5.838362, 2.987762, 14.551859], [7.308561, 0.815057, 13.170265], [7.307458, 3.447804, 12.057537], [5.85986, 1.272445, 10.718823], [0.010823, 4.000347, 9.538923], [7.313081, 1.878954, 8.208673], [7.249268, 4.535313, 7.05616], [0.011506, 2.429335, 5.680015], [0.01127, 5.612806, 15.93292], [0.003261, 8.261068, 17.04342], [7.293262, 6.068835, 18.309559], [7.299768, 8.746811, 19.519034], [1.42787, 6.216942, 0.527159], [1.444436, 8.892397, 1.795566], [0.014123, 6.729692, 3.120374], [0.022478, 9.433196, 4.299377], [7.298982, 7.841288, 14.554181], [0.014846, 5.636094, 13.232598], [0.014202, 8.308244, 12.078441], [7.341889, 6.131932, 10.800862], [1.441026, 8.798144, 9.587204], [0.011292, 6.667721, 8.23096], [0.00351, 9.391361, 7.088001], [1.377537, 7.211418, 5.681628]]}, "relaxed_by_dft_angstrom": {"symbols": ["Au", "Au", "Au", "Au", "Au", "Au", "Au", "Au", "Au", "Au", "Au", "Au", "Au", "Au", "Au", "Au", "Au", "Au", "Au", "Au", "Au", "Au", "Au", "Au", "Au", "Au", "Au", "Au", "Au", "Au", "Au", "Ba", "Au", "Au", "Au", "Au", "Au", "Au", "Au", "Au", "Au", "Au", "Au", "Au", "Au", "Au", "Au", "Au", "Au", "Au", "Au", "Au", "Au", "Au", "Au", "Au", "Au", "Au", "Au", "Au", "Au", "Au", "Au", "Au", "Au", "Au", "Au", "Au", "Au", "Au", "Au", "Au", "Au", "Au", "Au", "Au", "Au", "Au", "Au", "Au", "Au", "Au", "Au", "Au", "Au", "Au", "Au", "Au", "Au", "Au", "Au", "Au", "Au", "Au", "Au", "Au"], "cell": [[8.748961, 0.0, 0.0], [0.0, 9.672341, 0.0], [-1.45816, 0.322411, 20.203903]], "positions": [[1.463118, 0.783912, 15.907431], [1.468071, 3.404379, 17.0482], [0.005104, 1.23938, 18.367771], [0.008439, 3.870324, 19.537236], [2.916142, 1.3696, 0.626805], [2.925539, 3.996731, 1.803413], [1.459438, 1.919371, 3.153463], [1.528228, 4.55935, 4.313131], [0.010085, 2.997079, 14.552588], [1.470328, 0.820607, 13.168721], [1.468406, 3.457108, 12.060233], [0.012275, 1.334816, 10.692129], [2.91792, 3.91657, 9.587338], [1.450191, 1.860548, 8.207408], [1.51432, 4.503093, 7.055445], [2.895556, 2.118161, 5.697552], [2.919344, 5.614245, 15.913012], [2.922023, 8.254792, 17.046344], [1.469935, 6.067892, 18.345782], [1.466821, 8.714227, 19.541289], [4.386159, 6.169103, 0.559675], [4.385739, 8.77235, 1.813635], [2.868648, 6.653382, 2.945543], [2.855352, 9.279878, 4.288372], [1.468889, 7.849301, 14.552664], [2.935525, 5.648737, 13.195453], [2.931111, 8.297669, 12.053695], [1.440356, 6.129746, 10.798556], [4.385018, 8.712445, 9.555385], [2.884083, 6.584169, 8.387009], [2.852818, 9.240269, 7.093944], [4.387143, 6.772589, 5.658149], [4.378234, 0.780647, 15.908703], [4.379099, 3.405062, 17.047416], [2.92336, 1.227531, 18.365715], [2.925668, 3.850154, 19.53619], [5.854505, 1.366611, 0.622411], [5.849072, 3.99438, 1.803405], [4.391007, 1.613059, 3.059744], [4.388342, 4.078056, 4.243037], [2.927628, 2.99648, 14.548291], [4.388771, 0.808264, 13.173146], [4.387332, 3.437987, 12.064329], [2.916542, 1.285678, 10.719236], [5.852196, 3.916637, 9.588711], [4.38215, 1.594086, 8.288917], [4.383912, 4.109293, 7.159903], [5.875838, 2.117477, 5.697917], [5.825259, 5.61295, 15.904438], [5.838197, 8.257689, 17.041236], [4.379728, 6.066178, 18.340538], [4.382575, 8.712288, 19.53876], [7.334284, 6.208579, 0.534987], [7.329257, 8.887508, 1.800432], [5.904143, 6.652728, 2.946681], [5.925743, 9.27842, 4.290227], [4.383997, 7.843826, 14.54934], [5.848812, 5.646151, 13.191782], [5.843338, 8.297319, 12.052399], [4.385294, 6.095062, 10.78069], [7.327054, 8.792015, 9.579749], [5.884954, 6.583265, 8.390374], [5.913272, 9.242526, 7.095892], [7.392464, 7.170279, 5.68413], [7.295818, 0.783436, 15.906273], [7.296387, 3.408326, 17.045359], [5.842093, 1.238687, 18.365613], [5.841934, 3.869175, 19.53659], [0.009716, 1.421491, 0.649613], [0.012654, 4.067415, 1.830984], [7.317893, 1.918808, 3.15683], [7.249025, 4.559864, 4.312741], [5.841082, 2.995096, 14.551504], [7.30715, 0.818494, 13.168382], [7.306179, 3.453764, 12.058544], [5.854051, 1.284877, 10.715887], [0.011278, 3.989688, 9.544866], [7.318523, 1.862212, 8.21059], [7.250995, 4.504162, 7.054818], [0.010981, 2.381281, 5.673583], [0.014588, 5.616054, 15.92758], [0.007804, 8.262198, 17.045005], [7.294008, 6.065023, 18.308456], [7.29833, 8.731846, 19.528377], [1.432521, 6.209217, 0.534575], [1.442196, 8.887433, 1.799637], [0.011442, 6.698018, 3.114377], [0.017144, 9.39462, 4.299522], [7.300474, 7.845041, 14.55196], [0.014458, 5.637719, 13.226856], [0.013067, 8.307128, 12.068936], [7.33556, 6.129576, 10.797427], [1.444649, 8.792824, 9.578627], [0.010976, 6.634298, 8.23754], [0.007789, 9.348901, 7.086505], [1.381352, 7.168931, 5.682395]]}}, {"cell": "Σ11(113) tilt boundary with one Ba", "site": "in place of one Au, 0.5 Å from site 1, with like sites only 2.75 Å apart, 11 neighbours at 2.92–3.29 Å and the next at 3.67", "energy_from_the_grain_eV": -0.616, "k_mesh": [4, 4, 2], "energy_eV": -1256496.8415906793, "stress_GPa": [[-0.511, 0.0104, -0.0464], [0.0104, -1.6201, -0.4202], [-0.0464, -0.4202, -1.7842]], "total_site_moment_bohr_magnetons": 0.0, "start_made_by": "relaxation in the learned potential PET-OMat", "start_angstrom": {"symbols": ["Au", "Au", "Au", "Au", "Au", "Au", "Au", "Au", "Au", "Au", "Au", "Au", "Au", "Au", "Au", "Au", "Au", "Au", "Au", "Au", "Au", "Au", "Au", "Au", "Au", "Au", "Au", "Au", "Au", "Au", "Au", "Au", "Au", "Au", "Au", "Au", "Au", "Au", "Au", "Au", "Au", "Au", "Au", "Au", "Au", "Au", "Ba", "Au", "Au", "Au", "Au", "Au", "Au", "Au", "Au", "Au", "Au", "Au", "Au", "Au", "Au", "Au", "Au", "Au", "Au", "Au", "Au", "Au", "Au", "Au", "Au", "Au", "Au", "Au", "Au", "Au", "Au", "Au", "Au", "Au", "Au", "Au", "Au", "Au", "Au", "Au", "Au", "Au", "Au", "Au", "Au", "Au", "Au", "Au", "Au", "Au"], "cell": [[8.748961, 0.0, 0.0], [0.0, 9.672341, 0.0], [-1.45816, 0.322411, 20.203903]], "positions": [[1.46053, 0.740703, 15.911541], [1.476086, 3.353737, 17.023914], [0.007692, 1.121656, 18.360414], [-0.033305, 3.758307, 19.439373], [2.920344, 1.154513, 0.592163], [2.791252, 3.803516, 1.609487], [1.443855, 1.715785, 3.076163], [1.527942, 4.329314, 4.384083], [0.012119, 3.010599, 14.576735], [1.480631, 0.876618, 13.182728], [1.47197, 3.552345, 12.109176], [0.012935, 1.486834, 10.744448], [2.930441, 4.091356, 9.575217], [1.485638, 1.997846, 8.194207], [1.37587, 4.604032, 7.166003], [2.896988, 2.07469, 5.526003], [2.915592, 5.597861, 15.910593], [2.922238, 8.179692, 17.06536], [1.466361, 5.967057, 18.385282], [1.47367, 8.539076, 19.568468], [4.384387, 5.987663, 0.68735], [4.387844, 8.543156, 1.845258], [2.956244, 6.463339, 3.274238], [2.801901, 9.166111, 4.249999], [1.468935, 7.856188, 14.562422], [2.941771, 5.722904, 13.174961], [2.931366, 8.380287, 12.07467], [1.462729, 6.273157, 10.743528], [4.386281, 8.921863, 9.624403], [2.874398, 6.879189, 8.316883], [2.840245, 9.45756, 7.135033], [4.381816, 7.593756, 5.814021], [4.375803, 0.744465, 15.90295], [4.371572, 3.355898, 17.013535], [2.925906, 1.100764, 18.355412], [2.929491, 3.709516, 19.487901], [5.85001, 1.156251, 0.592141], [5.979202, 3.804421, 1.62122], [4.389747, 1.441181, 3.013737], [4.383415, 4.046157, 3.774663], [2.929498, 3.021572, 14.540576], [4.391976, 0.879488, 13.170143], [4.389972, 3.545295, 12.056898], [2.928051, 1.45057, 10.724243], [5.846163, 4.092641, 9.574421], [4.383383, 1.884097, 8.239885], [4.389229, 4.655845, 6.665631], [5.864611, 2.064737, 5.521182], [5.825271, 5.610112, 15.90568], [5.834111, 8.197004, 17.065543], [4.379761, 5.96907, 18.383818], [4.380557, 8.541145, 19.567995], [7.315654, 6.094048, 0.675109], [7.331785, 8.67498, 1.826195], [5.811552, 6.458669, 3.279582], [5.9834, 9.159485, 4.247839], [4.382785, 7.861029, 14.558249], [5.84397, 5.724882, 13.171855], [5.847816, 8.382365, 12.074306], [4.390027, 6.242577, 10.708145], [7.334693, 9.009324, 9.629199], [5.900322, 6.87872, 8.320383], [5.917176, 9.452385, 7.13483], [7.275646, 7.062711, 5.737886], [7.290249, 0.745292, 15.914303], [7.287741, 3.372547, 17.000935], [5.839667, 1.123683, 18.359152], [5.879037, 3.760173, 19.445501], [0.01056, 1.276994, 0.605116], [0.011731, 3.918665, 1.874949], [7.33618, 1.711394, 3.075981], [7.247855, 4.324209, 4.383706], [5.835649, 3.027614, 14.545207], [7.30232, 0.87844, 13.18608], [7.306227, 3.551249, 12.110999], [5.84898, 1.451979, 10.724804], [0.013518, 4.087839, 9.639305], [7.27773, 1.99796, 8.191732], [7.400841, 4.604467, 7.164545], [0.006314, 2.279579, 5.676552], [0.006785, 5.604359, 15.913075], [0.007827, 8.194736, 17.066824], [7.296451, 6.02097, 18.365124], [7.301356, 8.602389, 19.566955], [1.449479, 6.094881, 0.67444], [1.44355, 8.676356, 1.827689], [0.010089, 6.507197, 3.25287], [0.018712, 9.207534, 4.331261], [7.298069, 7.857668, 14.562055], [0.017577, 5.724774, 13.188779], [0.014685, 8.392244, 12.08816], [7.319134, 6.272863, 10.744313], [1.438113, 9.007961, 9.629621], [0.013208, 6.875398, 8.274208], [0.003991, 9.438773, 7.079695], [1.493283, 7.063284, 5.736797]]}, "relaxed_by_dft_angstrom": {"symbols": ["Au", "Au", "Au", "Au", "Au", "Au", "Au", "Au", "Au", "Au", "Au", "Au", "Au", "Au", "Au", "Au", "Au", "Au", "Au", "Au", "Au", "Au", "Au", "Au", "Au", "Au", "Au", "Au", "Au", "Au", "Au", "Au", "Au", "Au", "Au", "Au", "Au", "Au", "Au", "Au", "Au", "Au", "Au", "Au", "Au", "Au", "Ba", "Au", "Au", "Au", "Au", "Au", "Au", "Au", "Au", "Au", "Au", "Au", "Au", "Au", "Au", "Au", "Au", "Au", "Au", "Au", "Au", "Au", "Au", "Au", "Au", "Au", "Au", "Au", "Au", "Au", "Au", "Au", "Au", "Au", "Au", "Au", "Au", "Au", "Au", "Au", "Au", "Au", "Au", "Au", "Au", "Au", "Au", "Au", "Au", "Au"], "cell": [[8.748961, 0.0, 0.0], [0.0, 9.672341, 0.0], [-1.45816, 0.322411, 20.203903]], "positions": [[1.468009, 0.7424, 15.892484], [1.479015, 3.349208, 17.037713], [0.008666, 1.126672, 18.349438], [-0.026799, 3.753067, 19.461468], [2.922941, 1.185818, 0.599838], [2.796987, 3.825467, 1.637565], [1.441901, 1.717779, 3.092222], [1.527859, 4.313222, 4.374909], [0.015165, 3.017717, 14.576405], [1.476311, 0.902665, 13.161011], [1.472978, 3.572638, 12.101776], [0.012447, 1.499874, 10.723582], [2.93167, 4.086879, 9.557195], [1.488673, 1.977003, 8.189062], [1.383127, 4.574905, 7.143512], [2.895246, 2.033777, 5.558012], [2.91896, 5.592589, 15.923639], [2.926559, 8.185748, 17.062242], [1.465046, 5.975654, 18.39321], [1.472147, 8.569093, 19.562376], [4.381903, 6.029606, 0.683186], [4.385578, 8.597484, 1.838529], [2.954476, 6.481643, 3.257161], [2.801785, 9.156032, 4.251053], [1.471666, 7.862617, 14.563093], [2.944026, 5.742123, 13.185686], [2.929901, 8.390405, 12.075402], [1.463226, 6.265354, 10.751903], [4.386421, 8.911364, 9.626279], [2.872302, 6.846822, 8.321838], [2.837912, 9.404637, 7.135713], [4.385831, 7.544316, 5.79763], [4.379085, 0.747531, 15.888019], [4.374325, 3.348204, 17.030248], [2.925387, 1.116241, 18.348387], [2.927092, 3.726988, 19.512649], [5.847334, 1.188655, 0.599854], [5.969975, 3.827263, 1.643952], [4.387585, 1.47264, 3.04504], [4.380248, 4.073395, 3.797756], [2.932876, 3.0359, 14.539645], [4.389098, 0.901576, 13.154961], [4.388636, 3.570138, 12.054882], [2.930811, 1.462934, 10.712174], [5.84128, 4.084398, 9.556745], [4.384632, 1.859389, 8.218401], [4.38845, 4.642222, 6.657594], [5.872428, 2.03231, 5.554869], [5.83123, 5.596738, 15.921528], [5.83478, 8.195446, 17.060604], [4.378738, 5.975014, 18.391757], [4.377324, 8.570384, 19.562806], [7.312195, 6.117663, 0.670225], [7.324598, 8.697223, 1.825715], [5.813961, 6.478899, 3.255454], [5.974342, 9.153013, 4.252753], [4.385366, 7.873868, 14.55719], [5.837964, 5.742639, 13.184854], [5.846813, 8.391384, 12.075531], [4.389615, 6.237117, 10.709697], [7.333211, 8.992264, 9.638862], [5.902303, 6.849574, 8.321292], [5.928391, 9.406475, 7.135519], [7.281828, 7.028601, 5.728097], [7.294265, 0.741907, 15.892005], [7.292037, 3.355545, 17.015312], [5.839748, 1.126506, 18.349432], [5.872806, 3.753892, 19.466349], [0.011276, 1.272548, 0.611558], [0.009712, 3.922093, 1.861298], [7.332116, 1.715879, 3.092538], [7.238739, 4.313746, 4.374248], [5.838126, 3.035153, 14.544057], [7.30468, 0.902746, 13.161721], [7.303213, 3.57119, 12.103645], [5.84311, 1.462212, 10.715465], [0.013087, 4.08488, 9.621676], [7.278824, 1.978207, 8.189157], [7.392554, 4.576142, 7.144648], [0.008753, 2.238159, 5.6762], [0.007571, 5.59648, 15.925893], [0.010792, 8.19792, 17.064012], [7.297876, 6.012098, 18.376601], [7.29868, 8.612595, 19.557779], [1.452725, 6.119425, 0.675115], [1.443665, 8.698925, 1.827082], [0.00851, 6.504756, 3.23508], [0.013569, 9.191219, 4.33518], [7.301685, 7.859842, 14.564092], [0.015018, 5.734089, 13.196834], [0.014046, 8.395018, 12.090899], [7.312721, 6.264631, 10.750269], [1.439915, 8.991782, 9.636694], [0.013482, 6.838089, 8.279701], [0.008099, 9.397504, 7.092253], [1.49099, 7.029741, 5.727027]]}}, {"cell": "clean Σ5(100) twist boundary", "k_mesh": [4, 4, 2], "energy_eV": -1316346.947718376, "stress_GPa": [[1.8846, -0.038, -0.0541], [-0.038, 1.7833, 0.018], [-0.0541, 0.018, 0.1908]], "total_site_moment_bohr_magnetons": 0.0, "start_made_by": "relaxation in the learned potential PET-OMat", "start_angstrom": {"symbols": ["Au", "Au", "Au", "Au", "Au", "Au", "Au", "Au", "Au", "Au", "Au", "Au", "Au", "Au", "Au", "Au", "Au", "Au", "Au", "Au", "Au", "Au", "Au", "Au", "Au", "Au", "Au", "Au", "Au", "Au", "Au", "Au", "Au", "Au", "Au", "Au", "Au", "Au", "Au", "Au", "Au", "Au", "Au", "Au", "Au", "Au", "Au", "Au", "Au", "Au", "Au", "Au", "Au", "Au", "Au", "Au", "Au", "Au", "Au", "Au", "Au", "Au", "Au", "Au", "Au", "Au", "Au", "Au", "Au", "Au", "Au", "Au", "Au", "Au", "Au", "Au", "Au", "Au", "Au", "Au", "Au", "Au", "Au", "Au", "Au", "Au", "Au", "Au", "Au", "Au", "Au", "Au", "Au", "Au", "Au", "Au", "Au", "Au", "Au", "Au"], "cell": [[8.748961, -2.91632, 0.0], [2.91632, 8.748961, 0.0], [1.749792, -0.583264, 21.268301]], "positions": [[10.52832, 2.248546, 17.20622], [4.685574, 2.324675, 16.860195], [4.673985, 5.31329, 17.206249], [7.675675, 2.337467, 17.205697], [10.43812, -0.601266, 17.205359], [11.928068, 3.802462, 19.191777], [6.127068, 3.735578, 19.197805], [9.05504, 0.870618, 19.289798], [3.24663, 0.924336, 19.188972], [3.276237, 3.7679, 19.193999], [0.018773, 0.001207, 0.010574], [10.527249, -0.582976, 21.277035], [10.520151, 2.338549, 21.267928], [2.93247, 2.913242, 0.02152], [2.925372, 5.834768, 0.012413], [1.524553, 1.449329, 2.097671], [10.176384, 1.483891, 2.09545], [10.205991, 4.327455, 2.100476], [4.397581, 4.381173, 1.99965], [7.325553, 1.516214, 2.091643], [2.9243, 3.003246, 4.083229], [3.014501, 5.853057, 4.08409], [5.776946, 2.914324, 4.083752], [8.778636, -0.061499, 4.0832], [8.767047, 2.927117, 4.429254], [2.695462, 1.97962, 14.71824], [10.855504, 3.252784, 14.71735], [4.333188, 4.31359, 14.71738], [6.668658, 2.67314, 14.717902], [9.053063, 0.868845, 15.063404], [4.685056, 2.32728, 12.633801], [4.145741, 6.396571, 12.731822], [9.364015, -1.114792, 12.734627], [8.74641, 2.862464, 12.725794], [11.046468, 1.177823, 12.729601], [9.642631, -3.206745, 10.644724], [9.058894, 0.871101, 10.633778], [2.635133, 2.047729, 10.646564], [10.817488, 3.204062, 10.642885], [4.393726, 4.380691, 10.655671], [8.767564, 2.924512, 8.655648], [2.406153, 4.073968, 8.559848], [4.706211, 2.389328, 8.563655], [4.088606, 6.366584, 8.554822], [9.30688, -1.14478, 8.557627], [10.757159, 3.272172, 6.571209], [4.399557, 4.382946, 6.226045], [6.783963, 2.578652, 6.571547], [9.119432, 0.938202, 6.572069], [2.597117, 1.999008, 6.572098], [4.695679, -0.667775, 17.20622], [10.518215, 5.240995, 16.860195], [7.590305, -0.519351, 17.206249], [1.843034, -0.578853, 17.205697], [7.521799, 5.231375, 17.205359], [6.095427, 0.886142, 19.191777], [9.043388, -2.097063, 19.197805], [6.138719, 6.703259, 19.289798], [9.079271, 3.840657, 19.188972], [9.108878, 6.684221, 19.193999], [5.851414, 2.917528, 0.010574], [7.610928, 5.249665, 21.277035], [4.68751, -0.577771, 21.267928], [8.765111, 5.829563, 0.02152], [5.841692, 0.002127, 0.012413], [7.357194, 4.36565, 2.097671], [4.343743, -1.432429, 2.09545], [4.37335, 1.411135, 2.100476], [7.313901, -1.451468, 1.99965], [4.409232, 7.348855, 2.091643], [8.756941, 5.919566, 4.083229], [5.930821, 0.020416, 4.08409], [11.609587, 5.830644, 4.083752], [5.862316, 5.771142, 4.0832], [2.934406, 0.010796, 4.429254], [8.528103, 4.89594, 14.71824], [5.022863, 0.336463, 14.71735], [7.249509, -1.519051, 14.71738], [9.584978, -3.159501, 14.717902], [6.136743, 6.701486, 15.063404], [10.517697, 5.2436, 12.633801], [7.062061, 0.56393, 12.731822], [6.447695, 4.717849, 12.734627], [2.913769, -0.053857, 12.725794], [5.213827, -1.738497, 12.729601], [6.72631, 2.625896, 10.644724], [6.142574, 6.703742, 10.633778], [8.467774, 4.96405, 10.646564], [4.984847, 0.287742, 10.642885], [7.310047, -1.45195, 10.655671], [2.934923, 0.008191, 8.655648], [5.322473, -1.758673, 8.559848], [10.538852, 5.305648, 8.563655], [7.004926, 0.533943, 8.554822], [6.39056, 4.687861, 8.557627], [4.924518, 0.355851, 6.571209], [7.315878, -1.449695, 6.226045], [3.867642, 8.411293, 6.571547], [6.203112, 6.770843, 6.572069], [8.429758, 4.915328, 6.572098]]}, "relaxed_by_dft_angstrom": {"symbols": ["Au", "Au", "Au", "Au", "Au", "Au", "Au", "Au", "Au", "Au", "Au", "Au", "Au", "Au", "Au", "Au", "Au", "Au", "Au", "Au", "Au", "Au", "Au", "Au", "Au", "Au", "Au", "Au", "Au", "Au", "Au", "Au", "Au", "Au", "Au", "Au", "Au", "Au", "Au", "Au", "Au", "Au", "Au", "Au", "Au", "Au", "Au", "Au", "Au", "Au", "Au", "Au", "Au", "Au", "Au", "Au", "Au", "Au", "Au", "Au", "Au", "Au", "Au", "Au", "Au", "Au", "Au", "Au", "Au", "Au", "Au", "Au", "Au", "Au", "Au", "Au", "Au", "Au", "Au", "Au", "Au", "Au", "Au", "Au", "Au", "Au", "Au", "Au", "Au", "Au", "Au", "Au", "Au", "Au", "Au", "Au", "Au", "Au", "Au", "Au"], "cell": [[8.748961, -2.91632, 0.0], [2.91632, 8.748961, 0.0], [1.749792, -0.583264, 21.268301]], "positions": [[10.526207, 2.264002, 17.208182], [4.684093, 2.327112, 16.847706], [4.674184, 5.304876, 17.207951], [7.659124, 2.337966, 17.210229], [10.451172, -0.59909, 17.207412], [11.932421, 3.810074, 19.191038], [6.125629, 3.748337, 19.205041], [9.05925, 0.8701, 19.289341], [3.245659, 0.915497, 19.188831], [3.271506, 3.769402, 19.191925], [0.018774, 0.001207, 0.010574], [10.532606, -0.584734, 21.27878], [10.524332, 2.340078, 21.271041], [2.928289, 2.911713, 0.018408], [2.920015, 5.836526, 0.010669], [1.5202, 1.441717, 2.098411], [10.181115, 1.48239, 2.097524], [10.206961, 4.336295, 2.100617], [4.393371, 4.381691, 2.000107], [7.326992, 1.503454, 2.084407], [2.926414, 2.98779, 4.081267], [3.001449, 5.850881, 4.082037], [5.793497, 2.913825, 4.07922], [8.778437, -0.053084, 4.081498], [8.768527, 2.92468, 4.441743], [2.686326, 1.989192, 14.716188], [10.850295, 3.246172, 14.715649], [4.344153, 4.324686, 14.715418], [6.682198, 2.663608, 14.71337], [9.05571, 0.869907, 15.075893], [4.681378, 2.329391, 12.634258], [4.146825, 6.405272, 12.732562], [9.359488, -1.122446, 12.734768], [8.755216, 2.871808, 12.718558], [11.051153, 1.176186, 12.731675], [9.642631, -3.206745, 10.644724], [9.061322, 0.867369, 10.63689], [2.629792, 2.049537, 10.64482], [10.822828, 3.202255, 10.644629], [4.391299, 4.384423, 10.652558], [8.771243, 2.922401, 8.655191], [2.401467, 4.075605, 8.557774], [4.697404, 2.379983, 8.570891], [4.093133, 6.374237, 8.554681], [9.305796, -1.153481, 8.556887], [10.766295, 3.262599, 6.573261], [4.396911, 4.381885, 6.213555], [6.770423, 2.588183, 6.576078], [9.108468, 0.927105, 6.574031], [2.602325, 2.005619, 6.5738], [4.693566, -0.652319, 17.208182], [10.516734, 5.243432, 16.847706], [7.590505, -0.527765, 17.207951], [1.826484, -0.578354, 17.210229], [7.534852, 5.233551, 17.207412], [6.09978, 0.893754, 19.191038], [9.041949, -2.084303, 19.205041], [6.142929, 6.702741, 19.289341], [9.0783, 3.831817, 19.188831], [9.104147, 6.685722, 19.191925], [5.851414, 2.917528, 0.010574], [7.616285, 5.247906, 21.27878], [4.691691, -0.576242, 21.271041], [8.760929, 5.828033, 0.018408], [5.836336, 0.003885, 0.010669], [7.352841, 4.358038, 2.098411], [4.348474, -1.433931, 2.097524], [4.374321, 1.419974, 2.100617], [7.309692, -1.450949, 2.000107], [4.410671, 7.336095, 2.084407], [8.759055, 5.90411, 4.081267], [5.917769, 0.018241, 4.082037], [11.626137, 5.830146, 4.07922], [5.862116, 5.779556, 4.081498], [2.935887, 0.008359, 4.441743], [8.518966, 4.905513, 14.716188], [5.017655, 0.329852, 14.715649], [7.260473, -1.507954, 14.715418], [9.598518, -3.169032, 14.71337], [6.139389, 6.702547, 15.075893], [10.514018, 5.245711, 12.634258], [7.063145, 0.572632, 12.732562], [6.443167, 4.710195, 12.734768], [2.922576, -0.044512, 12.718558], [5.218513, -1.740134, 12.731675], [6.72631, 2.625896, 10.644724], [6.145001, 6.700009, 10.63689], [8.462433, 4.965857, 10.64482], [4.990188, 0.285934, 10.644629], [7.307619, -1.448218, 10.652558], [2.938603, 0.00608, 8.655191], [5.317788, -1.757035, 8.557774], [10.530045, 5.296304, 8.570891], [7.009453, 0.541597, 8.554681], [6.389475, 4.67916, 8.556887], [4.933654, 0.346279, 6.573261], [7.313232, -1.450756, 6.213555], [3.854103, 8.420824, 6.576078], [6.192147, 6.759746, 6.574031], [8.434966, 4.92194, 6.5738]]}}, {"cell": "Σ5(100) twist boundary with one Ba", "site": "in place of one Au, 0.7 Å from site 1, with like sites only 2.70 Å apart, 13 neighbours at 3.04–3.53 Å and the next at 3.88", "energy_from_the_grain_eV": -1.668, "k_mesh": [4, 4, 2], "energy_eV": -1309149.6762876597, "stress_GPa": [[-0.606, 0.0929, -0.0064], [0.0929, -0.6521, 0.0571], [-0.0064, 0.0571, -2.0089]], "total_site_moment_bohr_magnetons": 0.0, "start_made_by": "relaxation in the learned potential PET-OMat", "start_angstrom": {"symbols": ["Au", "Au", "Au", "Au", "Au", "Au", "Au", "Au", "Au", "Au", "Au", "Au", "Au", "Au", "Au", "Au", "Au", "Au", "Au", "Au", "Au", "Au", "Au", "Au", "Au", "Au", "Au", "Au", "Au", "Au", "Au", "Au", "Au", "Au", "Au", "Au", "Au", "Au", "Au", "Au", "Au", "Au", "Au", "Au", "Au", "Au", "Au", "Au", "Au", "Au", "Au", "Au", "Au", "Au", "Au", "Au", "Au", "Au", "Au", "Au", "Au", "Au", "Au", "Au", "Au", "Au", "Au", "Au", "Au", "Au", "Au", "Au", "Au", "Au", "Au", "Ba", "Au", "Au", "Au", "Au", "Au", "Au", "Au", "Au", "Au", "Au", "Au", "Au", "Au", "Au", "Au", "Au", "Au", "Au", "Au", "Au", "Au", "Au", "Au", "Au"], "cell": [[8.748961, -2.91632, 0.0], [2.91632, 8.748961, 0.0], [1.749792, -0.583264, 21.268301]], "positions": [[10.402917, 2.542996, 17.271235], [4.766729, 2.110949, 16.824572], [4.511136, 5.813791, 17.101582], [7.555626, 2.222824, 17.256588], [10.631322, -0.285773, 17.214143], [11.888196, 3.868911, 19.426389], [5.865333, 3.219697, 19.342925], [9.052908, 0.837991, 19.330244], [3.404942, 1.20425, 19.203643], [3.234448, 4.000249, 19.217273], [-0.021809, 0.046338, 0.15989], [10.514558, -0.562972, 21.384782], [10.482977, 2.301786, 21.393341], [2.833464, 2.836953, 0.264674], [2.955253, 5.824316, -0.012731], [1.481621, 1.36695, 2.229018], [10.125736, 1.488772, 2.189679], [10.157197, 4.323431, 2.138824], [4.392501, 4.401752, 1.998513], [7.286969, 1.470942, 2.166456], [2.9135, 2.991019, 4.078025], [2.972335, 5.839639, 4.082979], [5.740271, 2.903782, 4.099131], [8.75356, -0.101406, 4.148395], [8.734221, 2.91592, 4.462545], [2.67798, 2.103122, 14.666134], [11.382266, 3.182256, 14.811706], [4.714583, 4.166323, 14.884736], [6.735252, 2.230966, 14.637382], [9.259025, 1.086606, 15.085051], [4.663395, 2.364995, 12.619979], [4.162093, 6.434733, 12.561955], [9.354527, -1.007174, 12.579265], [8.793409, 2.864212, 12.730126], [11.114755, 1.239818, 12.764319], [9.626201, -3.178345, 10.556164], [9.070906, 0.901107, 10.519909], [2.61351, 2.107895, 10.578916], [10.808286, 3.198906, 10.635335], [4.357727, 4.387314, 10.599259], [8.755377, 2.958194, 8.637679], [2.373124, 4.096415, 8.496391], [4.643871, 2.415608, 8.508735], [4.070919, 6.376387, 8.532851], [9.252475, -1.153078, 8.498556], [10.740892, 3.278408, 6.555109], [4.353696, 4.385227, 6.212566], [6.731177, 2.603336, 6.575905], [9.049268, 0.959394, 6.584302], [2.518091, 2.007517, 6.535714], [5.051757, -1.079357, 17.064516], [11.386699, 5.224585, 17.050616], [7.866647, -0.72587, 17.145325], [2.499624, -0.038404, 16.742575], [7.051556, 5.129903, 17.94956], [6.157768, 0.480678, 19.157813], [9.312156, -2.015296, 19.291128], [5.93545, 7.224161, 19.196183], [8.953822, 3.661181, 19.363993], [9.381887, 6.400046, 19.083455], [5.782537, 2.805164, 0.128044], [7.510042, 5.287277, 21.132513], [4.660037, -0.610273, 21.289336], [8.670112, 5.803544, 0.129405], [5.819254, -0.075308, 0.048063], [7.29449, 4.32235, 2.155843], [4.279792, -1.489654, 2.093468], [4.350432, 1.334777, 2.174238], [7.250059, -1.451563, 2.077601], [4.36495, 7.286338, 2.065635], [8.679269, 5.906145, 4.106194], [5.897129, -0.005469, 4.133537], [11.542673, 5.785015, 4.10951], [5.807582, 5.772069, 4.0938], [2.907916, -0.024396, 4.441402], [8.623981, 4.882658, 15.33832], [4.779976, 0.181814, 14.665386], [7.316743, -1.072908, 14.53431], [9.490959, -2.928796, 14.573559], [5.915858, 6.733071, 14.775603], [10.501223, 5.233805, 12.639165], [6.965249, 0.62875, 12.403853], [6.477855, 4.653816, 12.732088], [2.886009, 0.040656, 12.573676], [5.236649, -1.770483, 12.679453], [6.687027, 2.692276, 10.561409], [6.1546, 6.699408, 10.585385], [8.460774, 4.950158, 10.678404], [4.910278, 0.320844, 10.525743], [7.28488, -1.473477, 10.576328], [2.891439, 0.020028, 8.599468], [5.289396, -1.768121, 8.540339], [10.503009, 5.280375, 8.558875], [6.95684, 0.55339, 8.522593], [6.366504, 4.696748, 8.539309], [4.869782, 0.371027, 6.570212], [7.25574, -1.469616, 6.244147], [3.834917, 8.398831, 6.556186], [6.179416, 6.753994, 6.564598], [8.408831, 4.912703, 6.576013]]}, "relaxed_by_dft_angstrom": {"symbols": ["Au", "Au", "Au", "Au", "Au", "Au", "Au", "Au", "Au", "Au", "Au", "Au", "Au", "Au", "Au", "Au", "Au", "Au", "Au", "Au", "Au", "Au", "Au", "Au", "Au", "Au", "Au", "Au", "Au", "Au", "Au", "Au", "Au", "Au", "Au", "Au", "Au", "Au", "Au", "Au", "Au", "Au", "Au", "Au", "Au", "Au", "Au", "Au", "Au", "Au", "Au", "Au", "Au", "Au", "Au", "Au", "Au", "Au", "Au", "Au", "Au", "Au", "Au", "Au", "Au", "Au", "Au", "Au", "Au", "Au", "Au", "Au", "Au", "Au", "Au", "Ba", "Au", "Au", "Au", "Au", "Au", "Au", "Au", "Au", "Au", "Au", "Au", "Au", "Au", "Au", "Au", "Au", "Au", "Au", "Au", "Au", "Au", "Au", "Au", "Au"], "cell": [[8.748961, -2.91632, 0.0], [2.91632, 8.748961, 0.0], [1.749792, -0.583264, 21.268301]], "positions": [[10.417644, 2.517674, 17.262245], [4.764521, 2.123747, 16.835127], [4.523653, 5.802229, 17.090001], [7.575338, 2.237606, 17.258274], [10.60686, -0.307967, 17.206182], [11.881636, 3.852401, 19.41446], [5.866769, 3.243284, 19.329463], [9.049732, 0.830269, 19.328968], [3.394863, 1.204426, 19.191948], [3.234032, 3.988899, 19.212361], [-0.026464, 0.03139, 0.160688], [10.509174, -0.566507, 21.387946], [10.480542, 2.294028, 21.387164], [2.833406, 2.846758, 0.248114], [2.95848, 5.82927, -0.005703], [1.483161, 1.372762, 2.221552], [10.137602, 1.48987, 2.188928], [10.155579, 4.310393, 2.144877], [4.39716, 4.397126, 1.997835], [7.288688, 1.479533, 2.17065], [2.914542, 2.991452, 4.082742], [2.9913, 5.835455, 4.093834], [5.739336, 2.899547, 4.099309], [8.749255, -0.100036, 4.136486], [8.733295, 2.909025, 4.459401], [2.688021, 2.084795, 14.667145], [11.357493, 3.183114, 14.799105], [4.690579, 4.162574, 14.876176], [6.726003, 2.272292, 14.651193], [9.245088, 1.075161, 15.084911], [4.662681, 2.367754, 12.618316], [4.15556, 6.431285, 12.564857], [9.369306, -1.019084, 12.578578], [8.777557, 2.879936, 12.741969], [11.092656, 1.237632, 12.759288], [9.623784, -3.180148, 10.566007], [9.069234, 0.901399, 10.52752], [2.623057, 2.106486, 10.575077], [10.793375, 3.200736, 10.63058], [4.353885, 4.391523, 10.601805], [8.741778, 2.95597, 8.632606], [2.365954, 4.101829, 8.497352], [4.650376, 2.426649, 8.498121], [4.06196, 6.376255, 8.538899], [9.255073, -1.157521, 8.506974], [10.727385, 3.284958, 6.552327], [4.359749, 4.383882, 6.217413], [6.741561, 2.593414, 6.570507], [9.058903, 0.947781, 6.580142], [2.529381, 2.003203, 6.543556], [5.050557, -1.063101, 17.076763], [11.386487, 5.223976, 17.060876], [7.852055, -0.719695, 17.14325], [2.508089, -0.058472, 16.731803], [7.061586, 5.148369, 17.95257], [6.151439, 0.503183, 19.167488], [9.301868, -2.030662, 19.292645], [5.919369, 7.217608, 19.200035], [8.96632, 3.672333, 19.355541], [9.380268, 6.415382, 19.093646], [5.783724, 2.802255, 0.109183], [7.511906, 5.291744, 21.137072], [4.647393, -0.608161, 21.285982], [8.677902, 5.800219, 0.125692], [5.816472, -0.076823, 0.047892], [7.28527, 4.332016, 2.132583], [4.281208, -1.480054, 2.094823], [4.343817, 1.34035, 2.165801], [7.25429, -1.458113, 2.071617], [4.372017, 7.290763, 2.089198], [8.691549, 5.897819, 4.092523], [5.887914, -0.011027, 4.122724], [11.548328, 5.781049, 4.11415], [5.828587, 5.764112, 4.099527], [2.900573, -0.019902, 4.454731], [8.627057, 4.891168, 15.365174], [4.812416, 0.190047, 14.667417], [7.321298, -1.102566, 14.533679], [9.481731, -2.939915, 14.571835], [5.92988, 6.728092, 14.757969], [10.489632, 5.222323, 12.642523], [6.983745, 0.629007, 12.430046], [6.479035, 4.673785, 12.730005], [2.896651, 0.030493, 12.575665], [5.242409, -1.768446, 12.673337], [6.678026, 2.691898, 10.571954], [6.155004, 6.708601, 10.581073], [8.455079, 4.953554, 10.663012], [4.927445, 0.330652, 10.530066], [7.287555, -1.472949, 10.591547], [2.898652, 0.022997, 8.608979], [5.297037, -1.759815, 8.535856], [10.495585, 5.282847, 8.556535], [6.968665, 0.553871, 8.531736], [6.366512, 4.701493, 8.538377], [4.882025, 0.364303, 6.574588], [7.260872, -1.468503, 6.235743], [3.829492, 8.399387, 6.569498], [6.169788, 6.760103, 6.571989], [8.395206, 4.919737, 6.568342]]}}, {"cell": "Σ5(100) twist boundary with one Ba", "site": "in place of one Au, 0.3 Å from site 2, 12 neighbours at 3.10–3.39 Å and the next at 3.80", "energy_from_the_grain_eV": -1.664, "k_mesh": [4, 4, 2], "energy_eV": -1309149.7214471898, "stress_GPa": [[-0.2765, -0.1306, -0.3566], [-0.1306, -0.4537, 0.2041], [-0.3566, 0.2041, -1.7004]], "total_site_moment_bohr_magnetons": 0.0, "start_made_by": "relaxation in the learned potential PET-OMat", "start_angstrom": {"symbols": ["Au", "Au", "Au", "Au", "Au", "Au", "Au", "Au", "Au", "Au", "Au", "Au", "Au", "Au", "Au", "Au", "Au", "Au", "Au", "Au", "Au", "Au", "Au", "Au", "Ba", "Au", "Au", "Au", "Au", "Au", "Au", "Au", "Au", "Au", "Au", "Au", "Au", "Au", "Au", "Au", "Au", "Au", "Au", "Au", "Au", "Au", "Au", "Au", "Au", "Au", "Au", "Au", "Au", "Au", "Au", "Au", "Au", "Au", "Au", "Au", "Au", "Au", "Au", "Au", "Au", "Au", "Au", "Au", "Au", "Au", "Au", "Au", "Au", "Au", "Au", "Au", "Au", "Au", "Au", "Au", "Au", "Au", "Au", "Au", "Au", "Au", "Au", "Au", "Au", "Au", "Au", "Au", "Au", "Au", "Au", "Au", "Au", "Au", "Au", "Au"], "cell": [[8.748961, -2.91632, 0.0], [2.91632, 8.748961, 0.0], [1.749792, -0.583264, 21.268301]], "positions": [[10.431536, 2.331868, 17.223129], [4.666935, 2.34937, 16.861559], [4.576304, 5.399302, 17.16375], [7.609086, 2.395001, 17.234891], [10.379182, -0.524216, 17.186586], [11.842371, 3.8967, 19.15592], [6.011072, 3.827518, 19.130996], [8.979107, 0.916123, 19.282998], [3.14959, 0.99381, 19.158508], [3.167213, 3.840124, 19.157424], [-0.067641, 0.104884, -0.043375], [10.398429, -0.548534, 21.271501], [10.424342, 2.409194, 21.249063], [2.780736, 2.987267, -0.068071], [2.804866, 5.950576, -0.113766], [1.313382, 1.513474, 2.106681], [10.071544, 1.520772, 2.04855], [10.119757, 4.422739, 1.992847], [4.228574, 4.554972, 1.811522], [7.167101, 1.574535, 1.928961], [2.504447, 3.030196, 4.222136], [3.026248, 5.806898, 4.014778], [5.369159, 3.275701, 3.942743], [8.473649, -0.119077, 4.084238], [8.51871, 3.140825, 4.574702], [2.741584, 1.901128, 14.783295], [10.926468, 3.175183, 14.725968], [4.420708, 4.249886, 14.740344], [6.751379, 2.615304, 14.708929], [9.082229, 0.875538, 15.069716], [4.748159, 2.284735, 12.694258], [4.248347, 6.287826, 12.774072], [9.466049, -1.172181, 12.793769], [8.864386, 2.823461, 12.70758], [11.126477, 1.114778, 12.7629], [9.809382, -3.333333, 10.767239], [9.193362, 0.83682, 10.586235], [2.68567, 1.947118, 10.763536], [10.936459, 3.107519, 10.646279], [4.513323, 4.284773, 10.701924], [8.887071, 2.799616, 8.424419], [2.576253, 3.998972, 8.597275], [4.734838, 2.104934, 8.872042], [4.321907, 6.257561, 8.656188], [9.567094, -1.242016, 8.619632], [10.994554, 3.353991, 6.640179], [4.289843, 4.450659, 6.239931], [6.07483, 2.347074, 6.486548], [9.550306, 0.709977, 6.499325], [3.052912, 1.795039, 6.61274], [4.60866, -0.606281, 17.19108], [10.499929, 5.265787, 16.857901], [7.501087, -0.451093, 17.155442], [1.775181, -0.487243, 17.189584], [7.47661, 5.274746, 17.173085], [6.002501, 0.9428, 19.14719], [8.949915, -2.003505, 19.157545], [6.060856, 6.797, 19.223181], [8.988401, 3.901897, 19.194754], [9.034117, 6.748617, 19.130219], [5.694538, 2.995854, -0.089926], [7.510578, 5.400071, 21.168739], [4.577921, -0.483885, 21.249352], [8.677466, 5.930279, -0.025938], [5.705137, 0.066468, -0.045137], [7.177664, 4.503346, 1.919639], [4.317871, -1.269726, 2.066638], [4.150946, 1.610671, 2.016032], [7.139585, -1.447564, 2.05161], [4.2983, 7.45513, 2.048678], [8.621852, 6.52696, 4.436837], [5.764909, 0.577598, 4.08686], [11.379009, 5.661728, 4.181496], [5.891651, 5.992541, 3.97167], [2.861588, 0.113942, 4.291158], [8.582468, 4.831366, 14.750891], [5.141305, 0.284321, 14.72585], [7.351318, -1.574322, 14.717377], [9.619576, -3.265696, 14.683402], [6.172365, 6.678271, 15.069774], [10.568919, 5.163928, 12.630471], [7.204497, 0.525956, 12.770918], [6.556234, 4.591759, 12.725877], [3.0212, -0.14864, 12.823072], [5.321365, -1.862927, 12.786385], [6.888043, 2.491808, 10.635133], [6.280953, 6.547953, 10.71275], [8.585849, 4.816432, 10.592927], [5.106369, 0.194016, 10.871415], [7.523718, -1.468399, 10.728144], [3.052878, -0.164054, 8.702426], [5.459847, -1.699766, 8.894613], [10.808334, 5.241595, 8.742266], [7.235355, 0.540759, 8.39975], [6.525771, 4.35338, 8.481264], [5.095659, -0.234605, 6.587526], [7.718706, -1.485516, 6.415954], [4.108753, 8.365014, 6.516165], [6.243211, 6.441416, 6.620396], [8.771838, 5.217085, 6.893336]]}, "relaxed_by_dft_angstrom": {"symbols": ["Au", "Au", "Au", "Au", "Au", "Au", "Au", "Au", "Au", "Au", "Au", "Au", "Au", "Au", "Au", "Au", "Au", "Au", "Au", "Au", "Au", "Au", "Au", "Au", "Ba", "Au", "Au", "Au", "Au", "Au", "Au", "Au", "Au", "Au", "Au", "Au", "Au", "Au", "Au", "Au", "Au", "Au", "Au", "Au", "Au", "Au", "Au", "Au", "Au", "Au", "Au", "Au", "Au", "Au", "Au", "Au", "Au", "Au", "Au", "Au", "Au", "Au", "Au", "Au", "Au", "Au", "Au", "Au", "Au", "Au", "Au", "Au", "Au", "Au", "Au", "Au", "Au", "Au", "Au", "Au", "Au", "Au", "Au", "Au", "Au", "Au", "Au", "Au", "Au", "Au", "Au", "Au", "Au", "Au", "Au", "Au", "Au", "Au", "Au", "Au"], "cell": [[8.748961, -2.91632, 0.0], [2.91632, 8.748961, 0.0], [1.749792, -0.583264, 21.268301]], "positions": [[10.424197, 2.334155, 17.223003], [4.676575, 2.351007, 16.863731], [4.564654, 5.396747, 17.169418], [7.612212, 2.400076, 17.231886], [10.38574, -0.520504, 17.184951], [11.834537, 3.900809, 19.157944], [6.006781, 3.825566, 19.13695], [8.969357, 0.917709, 19.278723], [3.159461, 1.002827, 19.152419], [3.161063, 3.846653, 19.166495], [-0.071284, 0.107807, -0.04351], [10.410189, -0.548733, 21.255642], [10.423032, 2.41329, 21.238698], [2.798666, 2.986473, -0.064288], [2.804421, 5.950117, -0.09407], [1.349653, 1.526798, 2.102605], [10.072838, 1.532188, 2.043173], [10.105431, 4.422742, 2.009232], [4.224968, 4.544604, 1.83653], [7.192508, 1.571197, 1.928009], [2.510108, 3.078479, 4.23359], [3.029047, 5.844249, 4.028754], [5.36756, 3.259575, 3.949585], [8.485002, -0.117535, 4.072011], [8.516528, 3.124811, 4.581556], [2.753966, 1.905145, 14.775597], [10.941979, 3.178594, 14.730804], [4.43302, 4.24892, 14.739608], [6.757128, 2.605552, 14.707291], [9.091487, 0.858709, 15.063476], [4.764282, 2.28025, 12.686942], [4.248231, 6.293564, 12.768059], [9.463205, -1.169803, 12.785987], [8.869327, 2.811447, 12.727336], [11.135646, 1.107766, 12.768651], [9.80683, -3.316221, 10.762061], [9.185698, 0.83047, 10.598327], [2.69552, 1.950096, 10.762065], [10.936061, 3.101137, 10.658988], [4.523984, 4.290359, 10.70366], [8.891222, 2.811167, 8.477014], [2.577709, 3.984802, 8.605249], [4.741233, 2.127453, 8.859163], [4.308525, 6.264001, 8.666578], [9.54259, -1.250078, 8.626567], [10.970424, 3.326928, 6.65958], [4.298928, 4.457143, 6.24029], [6.077466, 2.339084, 6.476686], [9.532067, 0.708992, 6.518299], [3.018607, 1.787882, 6.607957], [4.599203, -0.604794, 17.19567], [10.496603, 5.271564, 16.857093], [7.501782, -0.451629, 17.151397], [1.766715, -0.483753, 17.191781], [7.464827, 5.27927, 17.178335], [6.013887, 0.938261, 19.148294], [8.945657, -2.002042, 19.152232], [6.041089, 6.797904, 19.227284], [8.980124, 3.90644, 19.195588], [9.022961, 6.744756, 19.13024], [5.703071, 2.995423, -0.080491], [7.496992, 5.392923, 21.180936], [4.574335, -0.488964, 21.236815], [8.667349, 5.924113, -0.023356], [5.709508, 0.05566, -0.044965], [7.185844, 4.488867, 1.932831], [4.307305, -1.287677, 2.064266], [4.178654, 1.588224, 2.003772], [7.153769, -1.44425, 2.030903], [4.303124, 7.455745, 2.044658], [8.650161, 6.503488, 4.419218], [5.772905, 0.547658, 4.06428], [11.419624, 5.703581, 4.155973], [5.906679, 5.972108, 3.98806], [2.842118, 0.122958, 4.278721], [8.584708, 4.81984, 14.760208], [5.148644, 0.276136, 14.728884], [7.348607, -1.582711, 14.715308], [9.62782, -3.250581, 14.680882], [6.168051, 6.677087, 15.068629], [10.577446, 5.157483, 12.631841], [7.198326, 0.519206, 12.763053], [6.560316, 4.60045, 12.737603], [3.031569, -0.148004, 12.822415], [5.32721, -1.865716, 12.779515], [6.89008, 2.504812, 10.639408], [6.275234, 6.564495, 10.712824], [8.576535, 4.823718, 10.610062], [5.109403, 0.194493, 10.848306], [7.504488, -1.474984, 10.719018], [3.051212, -0.149731, 8.698527], [5.446195, -1.707601, 8.868768], [10.786451, 5.235714, 8.744152], [7.219554, 0.545508, 8.391551], [6.518412, 4.369271, 8.469362], [5.074841, -0.212451, 6.558677], [7.702922, -1.48367, 6.408852], [4.098872, 8.340238, 6.522261], [6.248997, 6.464904, 6.62443], [8.761533, 5.193451, 6.875023]]}}, {"cell": "Σ5(100) twist boundary with one Ba", "site": "in place of one Au, 0.8 Å from site 4, with like sites only 2.85 Å apart, 17 neighbours at 3.15–3.86 Å and the next at 4.25", "energy_from_the_grain_eV": -1.662, "k_mesh": [4, 4, 2], "energy_eV": -1309149.6287561087, "stress_GPa": [[-1.0684, 0.0168, -0.3931], [0.0168, -0.8973, 0.157], [-0.3931, 0.157, -2.2337]], "total_site_moment_bohr_magnetons": 0.0, "start_made_by": "relaxation in the learned potential PET-OMat", "start_angstrom": {"symbols": ["Au", "Au", "Au", "Au", "Au", "Au", "Au", "Au", "Au", "Au", "Au", "Au", "Au", "Au", "Au", "Au", "Au", "Au", "Au", "Au", "Au", "Au", "Au", "Au", "Au", "Au", "Au", "Au", "Au", "Au", "Au", "Ba", "Au", "Au", "Au", "Au", "Au", "Au", "Au", "Au", "Au", "Au", "Au", "Au", "Au", "Au", "Au", "Au", "Au", "Au", "Au", "Au", "Au", "Au", "Au", "Au", "Au", "Au", "Au", "Au", "Au", "Au", "Au", "Au", "Au", "Au", "Au", "Au", "Au", "Au", "Au", "Au", "Au", "Au", "Au", "Au", "Au", "Au", "Au", "Au", "Au", "Au", "Au", "Au", "Au", "Au", "Au", "Au", "Au", "Au", "Au", "Au", "Au", "Au", "Au", "Au", "Au", "Au", "Au", "Au"], "cell": [[8.748961, -2.91632, 0.0], [2.91632, 8.748961, 0.0], [1.749792, -0.583264, 21.268301]], "positions": [[10.875271, 2.120341, 17.415597], [5.076789, 2.505521, 17.170722], [4.922037, 5.306205, 16.923304], [7.934745, 2.053781, 17.154051], [10.950839, -0.724386, 17.432066], [12.343907, 3.699182, 19.262015], [6.390429, 3.787261, 19.33285], [9.301034, 0.701795, 19.317045], [3.565527, 0.742533, 19.319161], [3.565506, 3.687749, 19.380354], [0.280525, -0.07781, 0.017706], [10.772429, -0.701427, 21.327613], [10.790978, 2.231455, 21.31434], [3.185155, 2.861192, 0.130752], [3.220274, 5.826883, 0.048835], [1.73175, 1.360439, 2.09188], [10.406943, 1.418309, 2.142308], [10.446611, 4.265675, 2.066413], [4.611734, 4.383181, 2.039217], [7.59412, 1.359716, 2.121826], [3.187624, 2.91339, 4.039924], [3.182613, 5.810448, 4.113848], [6.002435, 2.83332, 3.970947], [9.031486, -0.183507, 4.118434], [8.885195, 2.881686, 4.363878], [1.648827, 1.412903, 14.892466], [10.092636, 3.093157, 15.050206], [3.320595, 3.720767, 15.216169], [6.57885, 2.946047, 14.812323], [8.64927, 0.782326, 14.750647], [4.557495, 2.7608, 12.780626], [4.196065, 6.499911, 13.53834], [8.849471, -1.184377, 12.643499], [8.668813, 2.862068, 12.639445], [10.791938, 1.038118, 12.731288], [9.486854, -3.111891, 10.64185], [8.86147, 0.91801, 10.580125], [2.466663, 2.264705, 10.456542], [10.700555, 3.188055, 10.614756], [4.253867, 4.504755, 10.633587], [8.688941, 2.952939, 8.546905], [2.296487, 4.189481, 8.422274], [4.517054, 2.439787, 8.433311], [3.936055, 6.493843, 8.595386], [9.154018, -1.05402, 8.498309], [10.693108, 3.339866, 6.483541], [4.368674, 4.38131, 6.205913], [6.655259, 2.63195, 6.546389], [8.949091, 1.007669, 6.513206], [2.401141, 2.067177, 6.455842], [5.267029, -0.307458, 17.345657], [10.559655, 4.94963, 17.368927], [8.102975, -0.856681, 17.056206], [1.70509, -0.601463, 16.973073], [7.740339, 4.883168, 17.16191], [6.49158, 0.933814, 19.394439], [9.283597, -2.173222, 19.259731], [6.434083, 6.685092, 19.015002], [9.236317, 3.573792, 19.34291], [9.273252, 6.639595, 19.201468], [6.119948, 2.828385, 0.164648], [7.862805, 5.198456, 21.284624], [4.932238, -0.698669, 21.280071], [8.988201, 5.723087, -0.011584], [6.071387, -0.118281, 0.044865], [7.598943, 4.291212, 2.091082], [4.567022, -1.533812, 2.110886], [4.589025, 1.302458, 2.090961], [7.500266, -1.535682, 2.008014], [4.658912, 7.251965, 2.117778], [8.996698, 5.826834, 4.058461], [6.092121, -0.040551, 4.099175], [11.801059, 5.749407, 4.025466], [6.121145, 5.662441, 4.140724], [3.007967, -0.048342, 4.365584], [8.333547, 5.14905, 14.481556], [4.378403, 0.974469, 14.901006], [6.428249, -0.844245, 14.828116], [8.172537, -2.977843, 14.909192], [6.679313, 7.021901, 15.559647], [10.156279, 5.272951, 12.373001], [6.665514, 0.811065, 12.597335], [6.534359, 4.676909, 12.420445], [2.795422, 0.502714, 12.531497], [4.804986, -1.479492, 12.680707], [6.551707, 2.680794, 10.464404], [5.954517, 6.821201, 10.582442], [8.302325, 5.066613, 10.329258], [4.78072, 0.427343, 10.535774], [7.048484, -1.329892, 10.525691], [2.799878, 0.108033, 8.589025], [5.183858, -1.654256, 8.370274], [10.392146, 5.359959, 8.493845], [6.844702, 0.620597, 8.480539], [6.208143, 4.757364, 8.460126], [4.812347, 0.416827, 6.443504], [7.283604, -1.438237, 6.210901], [3.728365, 8.489628, 6.60015], [5.98938, 6.841856, 6.545149], [8.250706, 4.953095, 6.476744]]}, "relaxed_by_dft_angstrom": {"symbols": ["Au", "Au", "Au", "Au", "Au", "Au", "Au", "Au", "Au", "Au", "Au", "Au", "Au", "Au", "Au", "Au", "Au", "Au", "Au", "Au", "Au", "Au", "Au", "Au", "Au", "Au", "Au", "Au", "Au", "Au", "Au", "Ba", "Au", "Au", "Au", "Au", "Au", "Au", "Au", "Au", "Au", "Au", "Au", "Au", "Au", "Au", "Au", "Au", "Au", "Au", "Au", "Au", "Au", "Au", "Au", "Au", "Au", "Au", "Au", "Au", "Au", "Au", "Au", "Au", "Au", "Au", "Au", "Au", "Au", "Au", "Au", "Au", "Au", "Au", "Au", "Au", "Au", "Au", "Au", "Au", "Au", "Au", "Au", "Au", "Au", "Au", "Au", "Au", "Au", "Au", "Au", "Au", "Au", "Au", "Au", "Au", "Au", "Au", "Au", "Au"], "cell": [[8.748961, -2.91632, 0.0], [2.91632, 8.748961, 0.0], [1.749792, -0.583264, 21.268301]], "positions": [[10.854959, 2.122558, 17.381325], [5.059692, 2.491757, 17.17061], [4.915829, 5.305104, 16.933153], [7.928119, 2.071806, 17.142479], [10.907541, -0.709668, 17.418611], [12.309668, 3.685454, 19.270146], [6.386644, 3.761218, 19.32177], [9.293308, 0.718808, 19.30632], [3.553829, 0.761981, 19.301378], [3.5653, 3.69944, 19.358186], [0.287037, -0.087693, 0.014261], [10.774368, -0.692591, 21.314841], [10.776043, 2.227092, 21.305293], [3.184052, 2.857031, 0.121765], [3.218268, 5.814029, 0.051887], [1.733266, 1.359345, 2.086468], [10.410139, 1.41504, 2.126674], [10.441884, 4.262052, 2.060225], [4.626403, 4.371401, 2.035952], [7.59041, 1.370438, 2.130683], [3.180294, 2.918877, 4.03647], [3.177719, 5.804926, 4.100476], [5.989077, 2.824586, 3.983463], [9.035117, -0.181878, 4.117152], [8.887456, 2.879554, 4.35453], [1.679901, 1.354993, 14.902019], [10.103215, 3.108403, 15.005412], [3.297828, 3.713187, 15.206666], [6.553415, 2.965151, 14.81221], [8.671999, 0.770588, 14.751799], [4.562079, 2.758323, 12.768232], [4.206623, 6.500877, 13.565264], [8.889845, -1.180285, 12.644106], [8.642619, 2.858184, 12.628198], [10.792764, 1.07375, 12.720336], [9.487176, -3.130317, 10.645169], [8.862418, 0.921025, 10.568352], [2.473595, 2.269885, 10.467595], [10.698357, 3.200397, 10.605998], [4.249609, 4.513053, 10.638108], [8.673399, 2.965799, 8.552538], [2.28957, 4.194063, 8.422159], [4.521099, 2.444394, 8.433996], [3.937707, 6.484692, 8.577155], [9.158946, -1.054725, 8.496809], [10.689456, 3.356604, 6.475199], [4.356793, 4.390617, 6.211098], [6.656291, 2.634405, 6.549265], [8.957738, 1.019725, 6.513527], [2.414786, 2.067502, 6.462357], [5.247181, -0.334045, 17.34254], [10.577277, 4.959972, 17.382469], [8.078303, -0.82959, 17.06386], [1.751539, -0.605713, 17.020115], [7.732673, 4.910014, 17.174455], [6.478054, 0.913729, 19.38914], [9.284232, -2.176093, 19.267938], [6.414316, 6.679435, 19.052519], [9.227943, 3.594351, 19.335081], [9.277365, 6.639005, 19.204421], [6.117789, 2.820796, 0.159748], [7.85732, 5.20064, 21.287214], [4.931223, -0.694976, 21.276836], [8.988039, 5.726057, -0.003648], [6.081488, -0.113562, 0.0514], [7.598773, 4.293644, 2.096961], [4.579266, -1.538987, 2.111769], [4.581286, 1.292969, 2.096416], [7.521616, -1.538951, 2.005005], [4.667189, 7.254156, 2.125073], [9.004863, 5.830074, 4.061585], [6.094979, -0.04873, 4.098086], [11.807303, 5.742519, 4.025304], [6.122756, 5.661445, 4.14502], [3.024844, -0.049556, 4.365775], [8.32992, 5.140711, 14.490115], [4.397405, 0.981789, 14.883059], [6.419791, -0.853019, 14.833648], [8.148295, -2.964708, 14.915706], [6.665063, 7.017463, 15.550646], [10.170503, 5.264154, 12.385155], [6.690128, 0.786296, 12.602401], [6.522968, 4.696984, 12.428009], [2.798233, 0.483104, 12.528732], [4.811152, -1.477995, 12.674543], [6.545733, 2.67646, 10.476526], [5.94859, 6.820695, 10.582867], [8.309331, 5.073107, 10.349686], [4.792523, 0.419842, 10.532064], [7.068573, -1.343931, 10.53202], [2.79099, 0.113053, 8.600759], [5.182812, -1.653486, 8.384385], [10.396259, 5.367192, 8.482863], [6.854614, 0.611484, 8.479013], [6.208455, 4.755518, 8.471212], [4.823087, 0.415115, 6.455464], [7.290794, -1.440902, 6.213285], [3.746859, 8.487164, 6.589237], [5.99854, 6.846129, 6.551192], [8.248413, 4.960092, 6.483086]]}}], "run_times": ["r²SCAN equation of state in the DFT code (1 atoms): 14 s on 16 vCPUs (Intel Xeon).", "vibrations with the learned potential PET-OMat (108 atoms): 68 s on 16 vCPUs (Intel Xeon).", "search for sites, and vibrations, with the learned potential PET-OMat, 4 runs (96 to 108 atoms): 82 to 421 s each on 16 vCPUs (AMD EPYC, Intel Xeon).", "r²SCAN relaxation, 6 runs (96 to 108 atoms): 155 to 305 s each on 16 vCPUs (AMD EPYC, Intel Xeon).", "search for the boundary's structure with the learned potential PET-OMat, 3 runs (96 to 100 atoms): 54 to 71 s each on 16 vCPUs (AMD EPYC, Intel Xeon).", "r²SCAN relaxation, 8 runs (96 to 100 atoms): 173 to 781 s each on 60 vCPUs (AMD EPYC, Intel Xeon)."]}